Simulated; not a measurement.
{"material": "Te in Ta at 600 K", "family": "solutes at the grain boundaries of liners, plugs and other chip metals", "design": {"metal": "Ta", "solute": "Te", "kelvin": 600}, "subject": "A solute's segregation to high-angle grain boundaries of a metal", "method": "The DFT code: r²SCAN with PAW at 420 eV and Gaussian smearing of 0.2 eV, extrapolated to none, with spin where the host is Co, and a starting spin on solutes that may keep one. One solute lies in a crystal of 96 to 128 atoms, or at one of three high-angle boundaries in a periodic bicrystal of 80 to 112. The learned potential PET-OMat (or PET-MAD, for Ti, and for O and F in Co, Mo and W) picks up to four sites at each, and DFT relaxes them. The boundaries' widths, the harmonic vibrations and the thermal expansion come from such a potential. White and Coghlan's isotherm combines the sites. Each energy is corrected, from DFT's stress, for the strain that the cell would release if the grain could swell or the boundary widen. The boundary's stiffness is the potential's.", "check_against_measurements": {"summary": "No usable free energy of one solute was found measured in any of these metals, so the checks are on others. On fourteen pairs in Cu, Ni, Al, Pt and Nb, the change between two solutes was 0.28 eV off, against 0.46 for predicting no change, and on ten in Fe it was 0.55 against 0.35, mostly since P and S were 1.1 and 0.7 eV too strong, with nearly every large change in the right direction. The measured values were about 0.6 of ours, so the error grows with the strength. Four pairs in hcp metals were checked, which is too few for a verdict. Ca and Y in Mg (−0.37 and −0.25 eV) were near the −0.32 and −0.27 that we derived from single boundaries' profiles (Mouhib 2024, whose own value from the peak is about −0.16, and Robson 2016). Co and Cr in Zr were too strong by 1.2 and 0.5 eV, against tracer diffusion's −0.07 and 0 (Corvalán Moya 2007), and the cause is unchecked. In an as-grown Ru film, which needn't be at equilibrium, one impurity that segregates in our calculation wasn't enriched at the boundaries (Wang and co-workers). Nothing checks the deepest site or the added volume, and the clean boundaries' energies, which the reports print, failed a check against hot metals, by threefold in W and Mo.", "properties": {"free energy of segregation to the boundaries": {"bar": "unchecked", "least_change_taken_as_resolved": "0.7 eV"}}, "failed": {"a clean boundary's energy": "an error in a change of 0.60 in the logarithm, against a bar of 0.30 and 0.50 for predicting no change"}}, "limits": "Three ordered boundaries stand for a polycrystal's. The sites fill independently, so solutes neither attract nor repel one another, beyond their own images 5 to 10 Å away. Whether the solute would dissolve or precipitate isn't tested. A site is set aside if the boundary rebuilds around it and stays so without the solute. In the small cell one grain can slide about 1 Å towards a solute. Such sites are kept, and their number is rough. A solute with no preference comes out near −0.05 eV, since the sites that are counted can make several monolayers. The boundaries in Ti, hcp Co and Au include twins or other boundaries of low energy, since some that are more general rebuild in the potential. r²SCAN in the DFT code gives hcp Co a fault of −75 mJ/m², against a measured 27 (Korner 1983), and magnetises Pd, which is held nonmagnetic here. The causes are unchecked. A solute with spin starts from one state in each cell, and no lower one is sought. In test cells of non-magnetic metals, of which only Cu's had a grain boundary, other starts lowered none by more than 0.13 eV, except Co in Au (0.7 eV). At the twist boundaries of Ti and hcp Co, the k-mesh lacks some of the cell's symmetry along its long axis, which the DFT code may warn of. The effect wasn't measured.", "values": [{"property": "volume that one dissolved atom adds", "value": 2.776, "unit": "Å³"}, {"property": "free energy of segregation to the boundaries", "value": -0.947, "unit": "eV"}, {"property": "segregation energy at the deepest site that was calculated", "value": -0.796, "unit": "eV"}], "free_energy_of_segregation_eV_by_kelvin": {"400": -0.887, "500": -0.916, "600": -0.947, "700": -0.98, "800": -1.014, "900": -1.048}, "report": "Ta is bcc here, with a = 3.305 Å and a bulk modulus of 202 GPa.\nIn the grain, Te (in place of one Ta, 14 neighbours at 2.93–3.32 Å and the next at 4.68) changes the volume by +2.78 Å³, or +15% of one Ta atom's. The learned potential PET-OMat relaxed that cell, and r²SCAN relaxed it further.\nThe energy to move one Te from the grain to each site, without vibrations, so that a negative one attracts it. The learned potential PET-OMat picked and first relaxed these sites, and r²SCAN in the DFT code relaxed them further wherever its forces asked for that. A site's number names a place in that clean boundary, and is the same for every solute in this metal. Its count can take in other sites that are nearly alike.\n  Σ11(332) tilt, clean 1.24 J/m² at 0 K:\n    -0.57 eV, counted as 7.8 sites/nm² (in place of one Ta, with the grains slid, 12 neighbours at 2.69–3.25 Å and the next at 4.42)\n    -0.07 eV, counted as 7.8 sites/nm² (in place of one Ta, 0.1 Å from site 6, 14 neighbours at 2.87–3.77 Å and the next at 4.35)\n    +0.00 eV, counted as 7.8 sites/nm² (in place of one Ta, 0.4 Å from site 2, 14 neighbours at 2.86–3.70 Å and the next at 4.30)\n  Σ5(310) tilt, clean 1.55 J/m² at 0 K:\n    -0.80 eV, counted as 11.6 sites/nm² (in place of one Ta, 0.3 Å from site 2, 11 neighbours at 2.77–3.35 Å and the next at 3.93)\n    -0.60 eV, counted as 11.6 sites/nm² (in place of one Ta, 0.5 Å from site 1, with like sites only 2.94 Å apart, 10 neighbours at 2.76–3.25 Å and the next at 3.73)\n    -0.18 eV, counted as 11.6 sites/nm² (in place of one Ta, 0.1 Å from site 3, 13 neighbours at 2.84–3.47 Å and the next at 4.02)\n  Σ5(210) tilt, clean 1.50 J/m² at 0 K:\n    -0.78 eV, counted as 4.1 sites/nm² (in place of one Ta, 0.1 Å from site 3, with like sites only 2.63 Å apart, 12 neighbours at 2.74–3.49 Å and the next at 4.28)\n    -0.73 eV, counted as 4.1 sites/nm² (in place of one Ta, 0.1 Å from site 3, with like sites only 2.63 Å apart, 12 neighbours at 2.73–3.45 Å and the next at 4.28)\n    -0.64 eV, counted as 4.1 sites/nm² (in place of one Ta, 0.2 Å from site 2, 12 neighbours at 2.78–3.42 Å and the next at 4.44)\nTo the three boundaries together, at 600 K and a quarter of a monolayer, the free energy of segregation is -0.95 eV. It would be -0.73 without the vibrations and thermal expansion, which are the learned potential's, on the structures that it relaxed.", "cells": [{"cell": "clean grain", "k_mesh": [4, 4, 4], "energy_eV": -1272872.4726593425, "stress_GPa": [[-0.051, 0.0, -0.0], [0.0, -0.051, 0.0], [-0.0, 0.0, -0.051]], "total_site_moment_bohr_magnetons": 0.0, "start_made_by": "the ideal lattice", "start_angstrom": {"symbols": ["Ta", "Ta", "Ta", "Ta", "Ta", "Ta", "Ta", "Ta", "Ta", "Ta", "Ta", "Ta", "Ta", "Ta", "Ta", "Ta", "Ta", "Ta", "Ta", "Ta", "Ta", "Ta", "Ta", "Ta", "Ta", "Ta", "Ta", "Ta", "Ta", "Ta", "Ta", "Ta", "Ta", "Ta", "Ta", "Ta", "Ta", "Ta", "Ta", "Ta", "Ta", "Ta", "Ta", "Ta", "Ta", "Ta", "Ta", "Ta", "Ta", "Ta", "Ta", "Ta", "Ta", "Ta", "Ta", "Ta", "Ta", "Ta", "Ta", "Ta", "Ta", "Ta", "Ta", "Ta", "Ta", "Ta", "Ta", "Ta", "Ta", "Ta", "Ta", "Ta", "Ta", "Ta", "Ta", "Ta", "Ta", "Ta", "Ta", "Ta", "Ta", "Ta", "Ta", "Ta", "Ta", "Ta", "Ta", "Ta", "Ta", "Ta", "Ta", "Ta", "Ta", "Ta", "Ta", "Ta", "Ta", "Ta", "Ta", "Ta", "Ta", "Ta", "Ta", "Ta", "Ta", "Ta", "Ta", "Ta", "Ta", "Ta", "Ta", "Ta", "Ta", "Ta", "Ta", "Ta", "Ta", "Ta", "Ta", "Ta", "Ta", "Ta", "Ta", "Ta", "Ta", "Ta", "Ta", "Ta"], "cell": [[13.2208, 0.0, 0.0], [0.0, 13.2208, 0.0], [0.0, 0.0, 13.2208]], "positions": [[0.0, 0.0, 0.0], [1.6526, 1.6526, 1.6526], [0.0, 0.0, 3.3052], [1.6526, 1.6526, 4.9578], [0.0, 0.0, 6.6104], [1.6526, 1.6526, 8.263], [0.0, 0.0, 9.9156], [1.6526, 1.6526, 11.5682], [0.0, 3.3052, 0.0], [1.6526, 4.9578, 1.6526], [0.0, 3.3052, 3.3052], [1.6526, 4.9578, 4.9578], [0.0, 3.3052, 6.6104], [1.6526, 4.9578, 8.263], [0.0, 3.3052, 9.9156], [1.6526, 4.9578, 11.5682], [0.0, 6.6104, 0.0], [1.6526, 8.263, 1.6526], [0.0, 6.6104, 3.3052], [1.6526, 8.263, 4.9578], [0.0, 6.6104, 6.6104], [1.6526, 8.263, 8.263], [0.0, 6.6104, 9.9156], [1.6526, 8.263, 11.5682], [0.0, 9.9156, 0.0], [1.6526, 11.5682, 1.6526], [0.0, 9.9156, 3.3052], [1.6526, 11.5682, 4.9578], [0.0, 9.9156, 6.6104], [1.6526, 11.5682, 8.263], [0.0, 9.9156, 9.9156], [1.6526, 11.5682, 11.5682], [3.3052, 0.0, 0.0], [4.9578, 1.6526, 1.6526], [3.3052, 0.0, 3.3052], [4.9578, 1.6526, 4.9578], [3.3052, 0.0, 6.6104], [4.9578, 1.6526, 8.263], [3.3052, 0.0, 9.9156], [4.9578, 1.6526, 11.5682], [3.3052, 3.3052, 0.0], [4.9578, 4.9578, 1.6526], [3.3052, 3.3052, 3.3052], [4.9578, 4.9578, 4.9578], [3.3052, 3.3052, 6.6104], [4.9578, 4.9578, 8.263], [3.3052, 3.3052, 9.9156], [4.9578, 4.9578, 11.5682], [3.3052, 6.6104, 0.0], [4.9578, 8.263, 1.6526], [3.3052, 6.6104, 3.3052], [4.9578, 8.263, 4.9578], [3.3052, 6.6104, 6.6104], [4.9578, 8.263, 8.263], [3.3052, 6.6104, 9.9156], [4.9578, 8.263, 11.5682], [3.3052, 9.9156, 0.0], [4.9578, 11.5682, 1.6526], [3.3052, 9.9156, 3.3052], [4.9578, 11.5682, 4.9578], [3.3052, 9.9156, 6.6104], [4.9578, 11.5682, 8.263], [3.3052, 9.9156, 9.9156], [4.9578, 11.5682, 11.5682], [6.6104, 0.0, 0.0], [8.263, 1.6526, 1.6526], [6.6104, 0.0, 3.3052], [8.263, 1.6526, 4.9578], [6.6104, 0.0, 6.6104], [8.263, 1.6526, 8.263], [6.6104, 0.0, 9.9156], [8.263, 1.6526, 11.5682], [6.6104, 3.3052, 0.0], [8.263, 4.9578, 1.6526], [6.6104, 3.3052, 3.3052], [8.263, 4.9578, 4.9578], [6.6104, 3.3052, 6.6104], [8.263, 4.9578, 8.263], [6.6104, 3.3052, 9.9156], [8.263, 4.9578, 11.5682], [6.6104, 6.6104, 0.0], [8.263, 8.263, 1.6526], [6.6104, 6.6104, 3.3052], [8.263, 8.263, 4.9578], [6.6104, 6.6104, 6.6104], [8.263, 8.263, 8.263], [6.6104, 6.6104, 9.9156], [8.263, 8.263, 11.5682], [6.6104, 9.9156, 0.0], [8.263, 11.5682, 1.6526], [6.6104, 9.9156, 3.3052], [8.263, 11.5682, 4.9578], [6.6104, 9.9156, 6.6104], [8.263, 11.5682, 8.263], [6.6104, 9.9156, 9.9156], [8.263, 11.5682, 11.5682], [9.9156, 0.0, 0.0], [11.5682, 1.6526, 1.6526], [9.9156, 0.0, 3.3052], [11.5682, 1.6526, 4.9578], [9.9156, 0.0, 6.6104], [11.5682, 1.6526, 8.263], [9.9156, 0.0, 9.9156], [11.5682, 1.6526, 11.5682], [9.9156, 3.3052, 0.0], [11.5682, 4.9578, 1.6526], [9.9156, 3.3052, 3.3052], [11.5682, 4.9578, 4.9578], [9.9156, 3.3052, 6.6104], [11.5682, 4.9578, 8.263], [9.9156, 3.3052, 9.9156], [11.5682, 4.9578, 11.5682], [9.9156, 6.6104, 0.0], [11.5682, 8.263, 1.6526], [9.9156, 6.6104, 3.3052], [11.5682, 8.263, 4.9578], [9.9156, 6.6104, 6.6104], [11.5682, 8.263, 8.263], [9.9156, 6.6104, 9.9156], [11.5682, 8.263, 11.5682], [9.9156, 9.9156, 0.0], [11.5682, 11.5682, 1.6526], [9.9156, 9.9156, 3.3052], [11.5682, 11.5682, 4.9578], [9.9156, 9.9156, 6.6104], [11.5682, 11.5682, 8.263], [9.9156, 9.9156, 9.9156], [11.5682, 11.5682, 11.5682]]}, "relaxed_by_dft_angstrom": {"symbols": ["Ta", "Ta", "Ta", "Ta", "Ta", "Ta", "Ta", "Ta", "Ta", "Ta", "Ta", "Ta", "Ta", "Ta", "Ta", "Ta", "Ta", "Ta", "Ta", "Ta", "Ta", "Ta", "Ta", "Ta", "Ta", "Ta", "Ta", "Ta", "Ta", "Ta", "Ta", "Ta", "Ta", "Ta", "Ta", "Ta", "Ta", "Ta", "Ta", "Ta", "Ta", "Ta", "Ta", "Ta", "Ta", "Ta", "Ta", "Ta", "Ta", "Ta", "Ta", "Ta", "Ta", "Ta", "Ta", "Ta", "Ta", "Ta", "Ta", "Ta", "Ta", "Ta", "Ta", "Ta", "Ta", "Ta", "Ta", "Ta", "Ta", "Ta", "Ta", "Ta", "Ta", "Ta", "Ta", "Ta", "Ta", "Ta", "Ta", "Ta", "Ta", "Ta", "Ta", "Ta", "Ta", "Ta", "Ta", "Ta", "Ta", "Ta", "Ta", "Ta", "Ta", "Ta", "Ta", "Ta", "Ta", "Ta", "Ta", "Ta", "Ta", "Ta", "Ta", "Ta", "Ta", "Ta", "Ta", "Ta", "Ta", "Ta", "Ta", "Ta", "Ta", "Ta", "Ta", "Ta", "Ta", "Ta", "Ta", "Ta", "Ta", "Ta", "Ta", "Ta", "Ta", "Ta", "Ta", "Ta"], "cell": [[13.2208, 0.0, 0.0], [0.0, 13.2208, 0.0], [0.0, 0.0, 13.2208]], "positions": [[-0.0, -0.0, -0.0], [1.6526, 1.6526, 1.6526], [-0.0, -0.0, 3.3052], [1.6526, 1.6526, 4.9578], [-0.0, -0.0, 6.6104], [1.6526, 1.6526, 8.263], [-0.0, -0.0, 9.9156], [1.6526, 1.6526, 11.5682], [-0.0, 3.3052, -0.0], [1.6526, 4.9578, 1.6526], [-0.0, 3.3052, 3.3052], [1.6526, 4.9578, 4.9578], [-0.0, 3.3052, 6.6104], [1.6526, 4.9578, 8.263], [-0.0, 3.3052, 9.9156], [1.6526, 4.9578, 11.5682], [-0.0, 6.6104, -0.0], [1.6526, 8.263, 1.6526], [-0.0, 6.6104, 3.3052], [1.6526, 8.263, 4.9578], [-0.0, 6.6104, 6.6104], [1.6526, 8.263, 8.263], [-0.0, 6.6104, 9.9156], [1.6526, 8.263, 11.5682], [-0.0, 9.9156, -0.0], [1.6526, 11.5682, 1.6526], [-0.0, 9.9156, 3.3052], [1.6526, 11.5682, 4.9578], [-0.0, 9.9156, 6.6104], [1.6526, 11.5682, 8.263], [-0.0, 9.9156, 9.9156], [1.6526, 11.5682, 11.5682], [3.3052, -0.0, -0.0], [4.9578, 1.6526, 1.6526], [3.3052, -0.0, 3.3052], [4.9578, 1.6526, 4.9578], [3.3052, -0.0, 6.6104], [4.9578, 1.6526, 8.263], [3.3052, -0.0, 9.9156], [4.9578, 1.6526, 11.5682], [3.3052, 3.3052, -0.0], [4.9578, 4.9578, 1.6526], [3.3052, 3.3052, 3.3052], [4.9578, 4.9578, 4.9578], [3.3052, 3.3052, 6.6104], [4.9578, 4.9578, 8.263], [3.3052, 3.3052, 9.9156], [4.9578, 4.9578, 11.5682], [3.3052, 6.6104, -0.0], [4.9578, 8.263, 1.6526], [3.3052, 6.6104, 3.3052], [4.9578, 8.263, 4.9578], [3.3052, 6.6104, 6.6104], [4.9578, 8.263, 8.263], [3.3052, 6.6104, 9.9156], [4.9578, 8.263, 11.5682], [3.3052, 9.9156, -0.0], [4.9578, 11.5682, 1.6526], [3.3052, 9.9156, 3.3052], [4.9578, 11.5682, 4.9578], [3.3052, 9.9156, 6.6104], [4.9578, 11.5682, 8.263], [3.3052, 9.9156, 9.9156], [4.9578, 11.5682, 11.5682], [6.6104, -0.0, -0.0], [8.263, 1.6526, 1.6526], [6.6104, -0.0, 3.3052], [8.263, 1.6526, 4.9578], [6.6104, -0.0, 6.6104], [8.263, 1.6526, 8.263], [6.6104, -0.0, 9.9156], [8.263, 1.6526, 11.5682], [6.6104, 3.3052, -0.0], [8.263, 4.9578, 1.6526], [6.6104, 3.3052, 3.3052], [8.263, 4.9578, 4.9578], [6.6104, 3.3052, 6.6104], [8.263, 4.9578, 8.263], [6.6104, 3.3052, 9.9156], [8.263, 4.9578, 11.5682], [6.6104, 6.6104, -0.0], [8.263, 8.263, 1.6526], [6.6104, 6.6104, 3.3052], [8.263, 8.263, 4.9578], [6.6104, 6.6104, 6.6104], [8.263, 8.263, 8.263], [6.6104, 6.6104, 9.9156], [8.263, 8.263, 11.5682], [6.6104, 9.9156, -0.0], [8.263, 11.5682, 1.6526], [6.6104, 9.9156, 3.3052], [8.263, 11.5682, 4.9578], [6.6104, 9.9156, 6.6104], [8.263, 11.5682, 8.263], [6.6104, 9.9156, 9.9156], [8.263, 11.5682, 11.5682], [9.9156, -0.0, -0.0], [11.5682, 1.6526, 1.6526], [9.9156, -0.0, 3.3052], [11.5682, 1.6526, 4.9578], [9.9156, -0.0, 6.6104], [11.5682, 1.6526, 8.263], [9.9156, -0.0, 9.9156], [11.5682, 1.6526, 11.5682], [9.9156, 3.3052, -0.0], [11.5682, 4.9578, 1.6526], [9.9156, 3.3052, 3.3052], [11.5682, 4.9578, 4.9578], [9.9156, 3.3052, 6.6104], [11.5682, 4.9578, 8.263], [9.9156, 3.3052, 9.9156], [11.5682, 4.9578, 11.5682], [9.9156, 6.6104, -0.0], [11.5682, 8.263, 1.6526], [9.9156, 6.6104, 3.3052], [11.5682, 8.263, 4.9578], [9.9156, 6.6104, 6.6104], [11.5682, 8.263, 8.263], [9.9156, 6.6104, 9.9156], [11.5682, 8.263, 11.5682], [9.9156, 9.9156, -0.0], [11.5682, 11.5682, 1.6526], [9.9156, 9.9156, 3.3052], [11.5682, 11.5682, 4.9578], [9.9156, 9.9156, 6.6104], [11.5682, 11.5682, 8.263], [9.9156, 9.9156, 9.9156], [11.5682, 11.5682, 11.5682]]}}, {"cell": "grain with one Te", "site": "in place of one Ta, 14 neighbours at 2.93–3.32 Å and the next at 4.68", "energy_from_the_grain_eV": 0.0, "k_mesh": [4, 4, 4], "energy_eV": -1269922.8895941374, "stress_GPa": [[-0.294, -0.0, -0.0], [-0.0, -0.294, -0.0], [-0.0, -0.0, -0.294]], "total_site_moment_bohr_magnetons": 0.0, "start_made_by": "relaxation in the learned potential PET-OMat", "start_angstrom": {"symbols": ["Te", "Ta", "Ta", "Ta", "Ta", "Ta", "Ta", "Ta", "Ta", "Ta", "Ta", "Ta", "Ta", "Ta", "Ta", "Ta", "Ta", "Ta", "Ta", "Ta", "Ta", "Ta", "Ta", "Ta", "Ta", "Ta", "Ta", "Ta", "Ta", "Ta", "Ta", "Ta", "Ta", "Ta", "Ta", "Ta", "Ta", "Ta", "Ta", "Ta", "Ta", "Ta", "Ta", "Ta", "Ta", "Ta", "Ta", "Ta", "Ta", "Ta", "Ta", "Ta", "Ta", "Ta", "Ta", "Ta", "Ta", "Ta", "Ta", "Ta", "Ta", "Ta", "Ta", "Ta", "Ta", "Ta", "Ta", "Ta", "Ta", "Ta", "Ta", "Ta", "Ta", "Ta", "Ta", "Ta", "Ta", "Ta", "Ta", "Ta", "Ta", "Ta", "Ta", "Ta", "Ta", "Ta", "Ta", "Ta", "Ta", "Ta", "Ta", "Ta", "Ta", "Ta", "Ta", "Ta", "Ta", "Ta", "Ta", "Ta", "Ta", "Ta", "Ta", "Ta", "Ta", "Ta", "Ta", "Ta", "Ta", "Ta", "Ta", "Ta", "Ta", "Ta", "Ta", "Ta", "Ta", "Ta", "Ta", "Ta", "Ta", "Ta", "Ta", "Ta", "Ta", "Ta", "Ta", "Ta"], "cell": [[13.2208, 0.0, 0.0], [0.0, 13.2208, 0.0], [0.0, 0.0, 13.2208]], "positions": [[0.000457, 0.001355, 0.004553], [1.697587, 1.698485, 1.701683], [0.000457, 0.001355, 3.325523], [1.650305, 1.651203, 4.954494], [0.000457, 0.001355, 6.614953], [1.650305, 1.651203, 8.275411], [0.000457, 0.001355, 9.904383], [1.697587, 1.698485, 11.528223], [0.000457, 3.322325, 0.004553], [1.650305, 4.951297, 1.6544], [0.000457, 3.309255, 3.312452], [1.650613, 4.962082, 4.965279], [0.000457, 3.303153, 6.614953], [1.650613, 4.962082, 8.264626], [0.000457, 3.309255, 9.917453], [1.650305, 4.951297, 11.575505], [0.000457, 6.611755, 0.004553], [1.650305, 8.272214, 1.6544], [0.000457, 6.611755, 3.306351], [1.650613, 8.261429, 4.965279], [0.000457, 6.611755, 6.614953], [1.650613, 8.261429, 8.264626], [0.000457, 6.611755, 9.923555], [1.650305, 8.272214, 11.575505], [0.000457, 9.901186, 0.004553], [1.697587, 11.525026, 1.701683], [0.000457, 9.914256, 3.312452], [1.650305, 11.572308, 4.954494], [0.000457, 9.920358, 6.614953], [1.650305, 11.572308, 8.275411], [0.000457, 9.914256, 9.917453], [1.697587, 11.525026, 11.528223], [3.321427, 0.001355, 0.004553], [4.950399, 1.651203, 1.6544], [3.308356, 0.001355, 3.312452], [4.961184, 1.651511, 4.965279], [3.302255, 0.001355, 6.614953], [4.961184, 1.651511, 8.264626], [3.308356, 0.001355, 9.917453], [4.950399, 1.651203, 11.575505], [3.308356, 3.309255, 0.004553], [4.961184, 4.962082, 1.654709], [3.321035, 3.321934, 3.325131], [4.958299, 4.959197, 4.962395], [3.301356, 3.302255, 6.614953], [4.958299, 4.959197, 8.267511], [3.321035, 3.321934, 9.904775], [4.961184, 4.962082, 11.575197], [3.302255, 6.611755, 0.004553], [4.961184, 8.261429, 1.654709], [3.301356, 6.611755, 3.305452], [4.958299, 8.264314, 4.962395], [3.305425, 6.611755, 6.614953], [4.958299, 8.264314, 8.267511], [3.301356, 6.611755, 9.924454], [4.961184, 8.261429, 11.575197], [3.308356, 9.914256, 0.004553], [4.950399, 11.572308, 1.6544], [3.321035, 9.901577, 3.325131], [4.961184, 11.571999, 4.965279], [3.301356, 9.921256, 6.614953], [4.961184, 11.571999, 8.264626], [3.321035, 9.901577, 9.904775], [4.950399, 11.572308, 11.575505], [6.610857, 0.001355, 0.004553], [8.271316, 1.651203, 1.6544], [6.610857, 0.001355, 3.306351], [8.260531, 1.651511, 4.965279], [6.610857, 0.001355, 6.614953], [8.260531, 1.651511, 8.264626], [6.610857, 0.001355, 9.923555], [8.271316, 1.651203, 11.575505], [6.610857, 3.303153, 0.004553], [8.260531, 4.962082, 1.654709], [6.610857, 3.302255, 3.305452], [8.263415, 4.959197, 4.962395], [6.610857, 3.306323, 6.614953], [8.263415, 4.959197, 8.267511], [6.610857, 3.302255, 9.924454], [8.260531, 4.962082, 11.575197], [6.610857, 6.611755, 0.004553], [8.260531, 8.261429, 1.654709], [6.610857, 6.611755, 3.30952], [8.263415, 8.264314, 4.962395], [6.610857, 6.611755, 6.614953], [8.263415, 8.264314, 8.267511], [6.610857, 6.611755, 9.920385], [8.260531, 8.261429, 11.575197], [6.610857, 9.920358, 0.004553], [8.271316, 11.572308, 1.6544], [6.610857, 9.921256, 3.305452], [8.260531, 11.571999, 4.965279], [6.610857, 9.917188, 6.614953], [8.260531, 11.571999, 8.264626], [6.610857, 9.921256, 9.924454], [8.271316, 11.572308, 11.575505], [9.900287, 0.001355, 0.004553], [11.524127, 1.698485, 1.701683], [9.913358, 0.001355, 3.312452], [11.57141, 1.651203, 4.954494], [9.919459, 0.001355, 6.614953], [11.57141, 1.651203, 8.275411], [9.913358, 0.001355, 9.917453], [11.524127, 1.698485, 11.528223], [9.913358, 3.309255, 0.004553], [11.57141, 4.951297, 1.6544], [9.900679, 3.321934, 3.325131], [11.571101, 4.962082, 4.965279], [9.920358, 3.302255, 6.614953], [11.571101, 4.962082, 8.264626], [9.900679, 3.321934, 9.904775], [11.57141, 4.951297, 11.575505], [9.919459, 6.611755, 0.004553], [11.57141, 8.272214, 1.6544], [9.920358, 6.611755, 3.305452], [11.571101, 8.261429, 4.965279], [9.91629, 6.611755, 6.614953], [11.571101, 8.261429, 8.264626], [9.920358, 6.611755, 9.924454], [11.57141, 8.272214, 11.575505], [9.913358, 9.914256, 0.004553], [11.524127, 11.525026, 1.701683], [9.900679, 9.901577, 3.325131], [11.57141, 11.572308, 4.954494], [9.920358, 9.921256, 6.614953], [11.57141, 11.572308, 8.275411], [9.900679, 9.901577, 9.904775], [11.524127, 11.525026, 11.528223]]}, "relaxed_by_dft_angstrom": {"symbols": ["Te", "Ta", "Ta", "Ta", "Ta", "Ta", "Ta", "Ta", "Ta", "Ta", "Ta", "Ta", "Ta", "Ta", "Ta", "Ta", "Ta", "Ta", "Ta", "Ta", "Ta", "Ta", "Ta", "Ta", "Ta", "Ta", "Ta", "Ta", "Ta", "Ta", "Ta", "Ta", "Ta", "Ta", "Ta", "Ta", "Ta", "Ta", "Ta", "Ta", "Ta", "Ta", "Ta", "Ta", "Ta", "Ta", "Ta", "Ta", "Ta", "Ta", "Ta", "Ta", "Ta", "Ta", "Ta", "Ta", "Ta", "Ta", "Ta", "Ta", "Ta", "Ta", "Ta", "Ta", "Ta", "Ta", "Ta", "Ta", "Ta", "Ta", "Ta", "Ta", "Ta", "Ta", "Ta", "Ta", "Ta", "Ta", "Ta", "Ta", "Ta", "Ta", "Ta", "Ta", "Ta", "Ta", "Ta", "Ta", "Ta", "Ta", "Ta", "Ta", "Ta", "Ta", "Ta", "Ta", "Ta", "Ta", "Ta", "Ta", "Ta", "Ta", "Ta", "Ta", "Ta", "Ta", "Ta", "Ta", "Ta", "Ta", "Ta", "Ta", "Ta", "Ta", "Ta", "Ta", "Ta", "Ta", "Ta", "Ta", "Ta", "Ta", "Ta", "Ta", "Ta", "Ta", "Ta", "Ta"], "cell": [[13.2208, 0.0, 0.0], [0.0, 13.2208, 0.0], [0.0, 0.0, 13.2208]], "positions": [[0.000457, 0.001355, 0.004553], [1.693792, 1.69469, 1.697887], [0.000457, 0.001355, 3.327659], [1.651306, 1.652204, 4.960095], [0.000457, 0.001355, 6.614953], [1.651306, 1.652204, 8.269811], [0.000457, 0.001355, 9.902247], [1.693792, 1.69469, 11.532018], [0.000457, 3.324461, 0.004553], [1.651306, 4.956898, 1.655401], [0.000457, 3.307685, 3.310882], [1.649151, 4.961084, 4.964282], [0.000457, 3.303879, 6.614953], [1.649151, 4.961084, 8.265624], [0.000457, 3.307685, 9.919024], [1.651306, 4.956898, 11.574504], [0.000457, 6.611755, 0.004553], [1.651306, 8.266613, 1.655401], [0.000457, 6.611755, 3.307077], [1.649151, 8.262427, 4.964282], [0.000457, 6.611755, 6.614953], [1.649151, 8.262427, 8.265624], [0.000457, 6.611755, 9.922829], [1.651306, 8.266613, 11.574504], [0.000457, 9.899049, 0.004553], [1.693792, 11.528821, 1.697887], [0.000457, 9.915826, 3.310882], [1.651306, 11.571307, 4.960095], [0.000457, 9.919632, 6.614953], [1.651306, 11.571307, 8.269811], [0.000457, 9.915826, 9.919024], [1.693792, 11.528821, 11.532018], [3.323563, 0.001355, 0.004553], [4.955999, 1.652204, 1.655401], [3.306786, 0.001355, 3.310882], [4.960186, 1.650049, 4.964282], [3.302981, 0.001355, 6.614953], [4.960186, 1.650049, 8.265624], [3.306786, 0.001355, 9.919024], [4.955999, 1.652204, 11.574504], [3.306786, 3.307685, 0.004553], [4.960186, 4.961084, 1.653246], [3.323111, 3.324009, 3.327207], [4.957013, 4.957911, 4.961108], [3.296849, 3.297747, 6.614953], [4.957013, 4.957911, 8.268797], [3.323111, 3.324009, 9.902699], [4.960186, 4.961084, 11.576659], [3.302981, 6.611755, 0.004553], [4.960186, 8.262427, 1.653246], [3.296849, 6.611755, 3.300945], [4.957013, 8.2656, 4.961108], [3.315022, 6.611755, 6.614953], [4.957013, 8.2656, 8.268797], [3.296849, 6.611755, 9.928961], [4.960186, 8.262427, 11.576659], [3.306786, 9.915826, 0.004553], [4.955999, 11.571307, 1.655401], [3.323111, 9.899502, 3.327207], [4.960186, 11.573462, 4.964282], [3.296849, 9.925763, 6.614953], [4.960186, 11.573462, 8.265624], [3.323111, 9.899502, 9.902699], [4.955999, 11.571307, 11.574504], [6.610857, 0.001355, 0.004553], [8.265715, 1.652204, 1.655401], [6.610857, 0.001355, 3.307077], [8.261528, 1.650049, 4.964282], [6.610857, 0.001355, 6.614953], [8.261528, 1.650049, 8.265624], [6.610857, 0.001355, 9.922829], [8.265715, 1.652204, 11.574504], [6.610857, 3.303879, 0.004553], [8.261528, 4.961084, 1.653246], [6.610857, 3.297747, 3.300945], [8.264701, 4.957911, 4.961108], [6.610857, 3.31592, 6.614953], [8.264701, 4.957911, 8.268797], [6.610857, 3.297747, 9.928961], [8.261528, 4.961084, 11.576659], [6.610857, 6.611755, 0.004553], [8.261528, 8.262427, 1.653246], [6.610857, 6.611755, 3.319118], [8.264701, 8.2656, 4.961108], [6.610857, 6.611755, 6.614953], [8.264701, 8.2656, 8.268797], [6.610857, 6.611755, 9.910788], [8.261528, 8.262427, 11.576659], [6.610857, 9.919632, 0.004553], [8.265715, 11.571307, 1.655401], [6.610857, 9.925763, 3.300945], [8.261528, 11.573462, 4.964282], [6.610857, 9.90759, 6.614953], [8.261528, 11.573462, 8.265624], [6.610857, 9.925763, 9.928961], [8.265715, 11.571307, 11.574504], [9.898151, 0.001355, 0.004553], [11.527923, 1.69469, 1.697887], [9.914928, 0.001355, 3.310882], [11.570409, 1.652204, 4.960095], [9.918733, 0.001355, 6.614953], [11.570409, 1.652204, 8.269811], [9.914928, 0.001355, 9.919024], [11.527923, 1.69469, 11.532018], [9.914928, 3.307685, 0.004553], [11.570409, 4.956898, 1.655401], [9.898603, 3.324009, 3.327207], [11.572564, 4.961084, 4.964282], [9.924865, 3.297747, 6.614953], [11.572564, 4.961084, 8.265624], [9.898603, 3.324009, 9.902699], [11.570409, 4.956898, 11.574504], [9.918733, 6.611755, 0.004553], [11.570409, 8.266613, 1.655401], [9.924865, 6.611755, 3.300945], [11.572564, 8.262427, 4.964282], [9.906692, 6.611755, 6.614953], [11.572564, 8.262427, 8.265624], [9.924865, 6.611755, 9.928961], [11.570409, 8.266613, 11.574504], [9.914928, 9.915826, 0.004553], [11.527923, 11.528821, 1.697887], [9.898603, 9.899502, 3.327207], [11.570409, 11.571307, 4.960095], [9.924865, 9.925763, 6.614953], [11.570409, 11.571307, 8.269811], [9.898603, 9.899502, 9.902699], [11.527923, 11.528821, 11.532018]]}}, {"cell": "clean Σ11(332) tilt boundary", "k_mesh": [4, 6, 1], "energy_eV": -795537.3763485311, "stress_GPa": [[-1.1712, 0.0, -0.0], [0.0, -0.2354, -0.0], [-0.0, -0.0, 0.5971]], "total_site_moment_bohr_magnetons": 0.0, "start_made_by": "relaxation in the learned potential PET-OMat", "start_angstrom": {"symbols": ["Ta", "Ta", "Ta", "Ta", "Ta", "Ta", "Ta", "Ta", "Ta", "Ta", "Ta", "Ta", "Ta", "Ta", "Ta", "Ta", "Ta", "Ta", "Ta", "Ta", "Ta", "Ta", "Ta", "Ta", "Ta", "Ta", "Ta", "Ta", "Ta", "Ta", "Ta", "Ta", "Ta", "Ta", "Ta", "Ta", "Ta", "Ta", "Ta", "Ta", "Ta", "Ta", "Ta", "Ta", "Ta", "Ta", "Ta", "Ta", "Ta", "Ta", "Ta", "Ta", "Ta", "Ta", "Ta", "Ta", "Ta", "Ta", "Ta", "Ta", "Ta", "Ta", "Ta", "Ta", "Ta", "Ta", "Ta", "Ta", "Ta", "Ta", "Ta", "Ta", "Ta", "Ta", "Ta", "Ta", "Ta", "Ta", "Ta", "Ta"], "cell": [[9.348517, -0.0, 0.0], [0.0, 5.481054, 0.0], [0.0, 0.0, 28.438871]], "positions": [[5.85317, 3.288017, 21.998238], [8.190299, 1.697845, 22.157247], [5.85317, 0.303761, 23.309575], [8.190299, 4.204985, 23.75922], [5.85317, 2.772866, 24.645534], [8.190299, 1.244891, 25.220324], [5.85317, 5.255271, 26.006333], [8.190299, 3.755041, 26.669525], [5.85317, 2.259734, 27.398179], [8.190299, 0.774273, 28.089296], [1.178911, 4.753083, 0.368578], [3.51604, 3.267622, 1.059695], [1.178911, 1.772315, 1.788349], [3.51604, 0.272085, 2.45154], [1.178911, 4.282465, 3.23755], [3.51604, 2.75449, 3.81234], [1.178911, 1.322371, 4.698653], [3.51604, 5.223596, 5.148298], [1.178911, 3.829511, 6.300626], [3.51604, 2.239339, 6.459635], [5.85317, 0.54749, 20.679071], [3.51604, 4.438372, 20.520062], [5.85317, 3.044288, 19.367734], [3.51604, 1.464458, 18.918089], [5.85317, 0.032339, 18.031776], [3.51604, 3.985418, 17.456985], [5.85317, 2.514744, 16.670976], [3.51604, 1.014514, 16.007784], [5.85317, 5.000261, 15.27913], [3.51604, 3.5148, 14.588013], [5.85317, 2.012556, 13.86986], [3.51604, 0.527095, 13.178743], [5.85317, 4.512842, 12.450089], [3.51604, 3.012612, 11.786898], [5.85317, 1.541938, 11.000888], [3.51604, 5.495017, 10.426098], [5.85317, 4.062898, 9.539785], [3.51604, 2.483068, 9.09014], [5.85317, 1.088984, 7.937812], [3.51604, 4.979866, 7.778803], [1.178911, 3.288017, 21.998238], [3.51604, 1.697845, 22.157247], [1.178911, 0.303761, 23.309575], [3.51604, 4.204985, 23.75922], [1.178911, 2.772866, 24.645534], [3.51604, 1.244891, 25.220324], [1.178911, 5.255271, 26.006333], [3.51604, 3.755041, 26.669525], [1.178911, 2.259734, 27.398179], [3.51604, 0.774273, 28.089296], [5.85317, 4.753083, 0.368578], [8.190299, 3.267622, 1.059695], [5.85317, 1.772315, 1.788349], [8.190299, 0.272085, 2.45154], [5.85317, 4.282465, 3.23755], [8.190299, 2.75449, 3.81234], [5.85317, 1.322371, 4.698653], [8.190299, 5.223596, 5.148298], [5.85317, 3.829511, 6.300626], [8.190299, 2.239339, 6.459635], [1.178911, 0.54749, 20.679071], [8.190299, 4.438372, 20.520062], [1.178911, 3.044288, 19.367734], [8.190299, 1.464458, 18.918089], [1.178911, 0.032339, 18.031776], [8.190299, 3.985418, 17.456985], [1.178911, 2.514744, 16.670976], [8.190299, 1.014514, 16.007784], [1.178911, 5.000261, 15.27913], [8.190299, 3.5148, 14.588013], [1.178911, 2.012556, 13.86986], [8.190299, 0.527095, 13.178743], [1.178911, 4.512842, 12.450089], [8.190299, 3.012612, 11.786898], [1.178911, 1.541938, 11.000888], [8.190299, 5.495017, 10.426098], [1.178911, 4.062898, 9.539785], [8.190299, 2.483068, 9.09014], [1.178911, 1.088984, 7.937812], [8.190299, 4.979866, 7.778803]]}, "relaxed_by_dft_angstrom": {"symbols": ["Ta", "Ta", "Ta", "Ta", "Ta", "Ta", "Ta", "Ta", "Ta", "Ta", "Ta", "Ta", "Ta", "Ta", "Ta", "Ta", "Ta", "Ta", "Ta", "Ta", "Ta", "Ta", "Ta", "Ta", "Ta", "Ta", "Ta", "Ta", "Ta", "Ta", "Ta", "Ta", "Ta", "Ta", "Ta", "Ta", "Ta", "Ta", "Ta", "Ta", "Ta", "Ta", "Ta", "Ta", "Ta", "Ta", "Ta", "Ta", "Ta", "Ta", "Ta", "Ta", "Ta", "Ta", "Ta", "Ta", "Ta", "Ta", "Ta", "Ta", "Ta", "Ta", "Ta", "Ta", "Ta", "Ta", "Ta", "Ta", "Ta", "Ta", "Ta", "Ta", "Ta", "Ta", "Ta", "Ta", "Ta", "Ta", "Ta", "Ta"], "cell": [[9.348517, 0.0, 0.0], [0.0, 5.481054, 0.0], [0.0, 0.0, 28.438871]], "positions": [[5.85317, 3.276907, 22.007312], [8.190299, 1.690925, 22.125969], [5.85317, 0.286751, 23.280063], [8.190299, 4.209502, 23.778379], [5.85317, 2.76092, 24.634595], [8.190299, 1.24872, 25.24678], [5.85317, 5.25203, 25.992654], [8.190299, 3.761861, 26.69059], [5.85317, 2.259478, 27.392755], [8.190299, 0.776285, 28.102519], [1.178911, 4.751072, 0.355355], [3.51604, 3.267878, 1.065118], [1.178911, 1.765496, 1.767283], [3.51604, 0.275326, 2.46522], [1.178911, 4.278636, 3.211094], [3.51604, 2.766436, 3.823278], [1.178911, 1.317854, 4.679494], [3.51604, 5.240605, 5.17781], [1.178911, 3.836431, 6.331905], [3.51604, 2.250449, 6.450561], [5.85317, 0.53638, 20.669997], [3.51604, 4.431452, 20.55134], [5.85317, 3.027278, 19.397246], [3.51604, 1.468975, 18.89893], [5.85317, 0.020393, 18.042714], [3.51604, 3.989247, 17.430529], [5.85317, 2.511503, 16.684655], [3.51604, 1.021334, 15.986719], [5.85317, 5.000005, 15.284554], [3.51604, 3.516812, 14.57479], [5.85317, 2.010545, 13.883083], [3.51604, 0.527351, 13.17332], [5.85317, 4.506023, 12.471155], [3.51604, 3.015853, 11.773218], [5.85317, 1.538109, 11.027344], [3.51604, 5.506963, 10.41516], [5.85317, 4.058381, 9.558944], [3.51604, 2.500078, 9.060628], [5.85317, 1.095904, 7.906533], [3.51604, 4.990976, 7.787877], [1.178911, 3.276907, 22.007312], [3.51604, 1.690925, 22.125969], [1.178911, 0.286751, 23.280063], [3.51604, 4.209502, 23.778379], [1.178911, 2.76092, 24.634595], [3.51604, 1.24872, 25.24678], [1.178911, 5.25203, 25.992654], [3.51604, 3.761861, 26.69059], [1.178911, 2.259478, 27.392755], [3.51604, 0.776285, 28.102519], [5.85317, 4.751072, 0.355355], [8.190299, 3.267878, 1.065118], [5.85317, 1.765496, 1.767283], [8.190299, 0.275326, 2.46522], [5.85317, 4.278636, 3.211094], [8.190299, 2.766436, 3.823278], [5.85317, 1.317854, 4.679494], [8.190299, 5.240605, 5.17781], [5.85317, 3.836431, 6.331905], [8.190299, 2.250449, 6.450561], [1.178911, 0.53638, 20.669997], [8.190299, 4.431452, 20.55134], [1.178911, 3.027278, 19.397246], [8.190299, 1.468975, 18.89893], [1.178911, 0.020393, 18.042714], [8.190299, 3.989247, 17.430529], [1.178911, 2.511503, 16.684655], [8.190299, 1.021334, 15.986719], [1.178911, 5.000005, 15.284554], [8.190299, 3.516812, 14.57479], [1.178911, 2.010545, 13.883083], [8.190299, 0.527351, 13.17332], [1.178911, 4.506023, 12.471155], [8.190299, 3.015853, 11.773218], [1.178911, 1.538109, 11.027344], [8.190299, 5.506963, 10.41516], [1.178911, 4.058381, 9.558944], [8.190299, 2.500078, 9.060628], [1.178911, 1.095904, 7.906533], [8.190299, 4.990976, 7.787877]]}}, {"cell": "Σ11(332) tilt boundary with one Te", "site": "in place of one Ta, with the grains slid, 12 neighbours at 2.69–3.25 Å and the next at 4.42", "energy_from_the_grain_eV": -0.573, "k_mesh": [4, 6, 1], "energy_eV": -792588.3664717947, "stress_GPa": [[-1.2818, -0.0, -0.0], [-0.0, -0.5143, -0.269], [-0.0, -0.269, 0.2697]], "total_site_moment_bohr_magnetons": 0.0, "start_made_by": "relaxation in the learned potential PET-OMat", "start_angstrom": {"symbols": ["Ta", "Ta", "Ta", "Ta", "Ta", "Ta", "Ta", "Ta", "Ta", "Ta", "Ta", "Ta", "Ta", "Ta", "Ta", "Ta", "Ta", "Ta", "Ta", "Ta", "Ta", "Ta", "Ta", "Ta", "Ta", "Ta", "Ta", "Ta", "Ta", "Ta", "Ta", "Ta", "Ta", "Ta", "Ta", "Ta", "Ta", "Ta", "Ta", "Ta", "Ta", "Ta", "Ta", "Ta", "Te", "Ta", "Ta", "Ta", "Ta", "Ta", "Ta", "Ta", "Ta", "Ta", "Ta", "Ta", "Ta", "Ta", "Ta", "Ta", "Ta", "Ta", "Ta", "Ta", "Ta", "Ta", "Ta", "Ta", "Ta", "Ta", "Ta", "Ta", "Ta", "Ta", "Ta", "Ta", "Ta", "Ta", "Ta", "Ta"], "cell": [[9.348517, 0.0, 0.0], [0.0, 5.481054, 0.0], [0.0, 0.0, 28.438871]], "positions": [[5.856869, 2.957776, 22.25289], [8.201196, 1.395029, 21.696751], [5.856869, 0.450411, 23.535588], [8.176462, 4.392601, 23.249668], [5.856869, 3.271007, 24.864003], [8.180016, 1.71051, 24.953893], [5.856869, 5.852384, 26.16896], [8.178878, 4.317903, 26.630133], [5.856869, 2.871058, 27.505157], [8.199517, 1.33081, 28.089425], [1.182611, 5.340679, 0.439243], [3.515327, 3.827876, 1.09384], [1.182611, 2.328715, 1.844364], [3.527351, 0.848195, 2.528781], [1.182611, 4.823141, 3.213953], [3.525474, 3.352388, 3.933477], [1.182611, 1.836081, 4.630574], [3.521458, 5.839616, 5.34887], [1.182611, 4.350996, 6.121169], [3.521721, 2.834201, 6.674675], [5.856869, -0.059509, 20.885775], [3.509763, 3.901821, 20.307836], [5.856869, 2.419009, 19.552303], [3.52432, 0.940364, 18.819763], [5.856869, -0.56596, 18.135873], [3.523733, 3.446201, 17.401472], [5.856869, 1.93711, 16.726051], [3.51988, 0.46322, 16.001615], [5.856869, 4.446135, 15.29657], [3.520917, 2.948026, 14.625863], [5.856869, 1.480353, 13.851403], [3.520238, -0.051073, 13.282078], [5.856869, 3.998418, 12.385261], [3.519801, 2.423341, 11.946492], [5.856869, 1.055361, 10.761289], [3.519822, 4.962284, 10.644144], [5.856869, 3.876017, 9.117523], [3.519975, 2.305928, 9.306801], [5.856869, 1.386697, 7.5093], [3.520673, 5.301604, 8.034987], [1.182611, 2.943808, 22.210836], [3.512542, 1.395029, 21.696751], [1.182611, 0.461405, 23.523508], [3.537277, 4.392601, 23.249668], [1.182611, 3.372084, 24.887938], [3.533722, 1.71051, 24.953893], [1.182611, 5.90783, 26.218101], [3.53486, 4.317903, 26.630133], [1.182611, 2.877929, 27.583775], [3.514221, 1.33081, 28.089425], [5.856869, 5.339606, 0.418125], [8.198411, 3.827876, 1.09384], [5.856869, 2.334756, 1.797688], [8.186387, 0.848195, 2.528781], [5.856869, 4.825315, 3.198284], [8.188265, 3.352388, 3.933477], [5.856869, 1.834266, 4.625932], [8.192281, 5.839616, 5.34887], [5.856869, 4.350042, 6.115928], [8.192018, 2.834201, 6.674675], [1.182611, -0.066384, 20.890895], [8.203975, 3.901821, 20.307836], [1.182611, 2.40863, 19.520163], [8.189418, 0.940364, 18.819763], [1.182611, -0.571271, 18.128736], [8.190005, 3.446201, 17.401472], [1.182611, 1.937793, 16.725765], [8.193859, 0.46322, 16.001615], [1.182611, 4.445571, 15.293328], [8.192822, 2.948026, 14.625863], [1.182611, 1.480412, 13.851743], [8.1935, -0.051073, 13.282078], [1.182611, 3.998838, 12.385761], [8.193938, 2.423341, 11.946492], [1.182611, 1.055732, 10.762183], [8.193917, 4.962284, 10.644144], [1.182611, 3.876726, 9.118974], [8.193764, 2.305928, 9.306801], [1.182611, 1.387679, 7.510707], [8.193065, 5.301604, 8.034987]]}, "relaxed_by_dft_angstrom": {"symbols": ["Ta", "Ta", "Ta", "Ta", "Ta", "Ta", "Ta", "Ta", "Ta", "Ta", "Ta", "Ta", "Ta", "Ta", "Ta", "Ta", "Ta", "Ta", "Ta", "Ta", "Ta", "Ta", "Ta", "Ta", "Ta", "Ta", "Ta", "Ta", "Ta", "Ta", "Ta", "Ta", "Ta", "Ta", "Ta", "Ta", "Ta", "Ta", "Ta", "Ta", "Ta", "Ta", "Ta", "Ta", "Te", "Ta", "Ta", "Ta", "Ta", "Ta", "Ta", "Ta", "Ta", "Ta", "Ta", "Ta", "Ta", "Ta", "Ta", "Ta", "Ta", "Ta", "Ta", "Ta", "Ta", "Ta", "Ta", "Ta", "Ta", "Ta", "Ta", "Ta", "Ta", "Ta", "Ta", "Ta", "Ta", "Ta", "Ta", "Ta"], "cell": [[9.348517, 0.0, 0.0], [0.0, 5.481054, 0.0], [0.0, 0.0, 28.438871]], "positions": [[5.856869, 2.95993, 22.243363], [8.206673, 1.406902, 21.71331], [5.856869, 0.438017, 23.563336], [8.180778, 4.376273, 23.244679], [5.856869, 3.215234, 24.8654], [8.198853, 1.720685, 24.931191], [5.856869, 5.824016, 26.169609], [8.181962, 4.302434, 26.60604], [5.856869, 2.854442, 27.49955], [8.201901, 1.318783, 28.095438], [1.182611, 5.324177, 0.441414], [3.52345, 3.822589, 1.096673], [1.182611, 2.320058, 1.855322], [3.52639, 0.842341, 2.522926], [1.182611, 4.816026, 3.223862], [3.523476, 3.328825, 3.92073], [1.182611, 1.820347, 4.63127], [3.522098, 5.811896, 5.328601], [1.182611, 4.329128, 6.071023], [3.522295, 2.814626, 6.687209], [5.856869, -0.036408, 20.908084], [3.520475, 3.919406, 20.268659], [5.856869, 2.442201, 19.528813], [3.522813, 0.953367, 18.830702], [5.856869, -0.546197, 18.133212], [3.519031, 3.448143, 17.423392], [5.856869, 1.948766, 16.724523], [3.520194, 0.466869, 16.017373], [5.856869, 4.45057, 15.315098], [3.520892, 2.963447, 14.622789], [5.856869, 1.49258, 13.865949], [3.51959, -0.016965, 13.268482], [5.856869, 4.025371, 12.391814], [3.52045, 2.46588, 11.924872], [5.856869, 1.081399, 10.735058], [3.519913, 4.97972, 10.648551], [5.856869, 3.86439, 9.152713], [3.519045, 2.282028, 9.318768], [5.856869, 1.358099, 7.523329], [3.520819, 5.286492, 8.043227], [1.182611, 2.95193, 22.247496], [3.507065, 1.406902, 21.71331], [1.182611, 0.471342, 23.545355], [3.532961, 4.376273, 23.244679], [1.182611, 3.392898, 24.903812], [3.514886, 1.720685, 24.931191], [1.182611, 5.910488, 26.226156], [3.531777, 4.302434, 26.60604], [1.182611, 2.870993, 27.556381], [3.511838, 1.318783, 28.095438], [5.856869, 5.336207, 0.417327], [8.190289, 3.822589, 1.096673], [5.856869, 2.33094, 1.806478], [8.187349, 0.842341, 2.522926], [5.856869, 4.816419, 3.210637], [8.190262, 3.328825, 3.92073], [5.856869, 1.822871, 4.623688], [8.19164, 5.811896, 5.328601], [5.856869, 4.324317, 6.061613], [8.191444, 2.814626, 6.687209], [1.182611, -0.065518, 20.914804], [8.193264, 3.919406, 20.268659], [1.182611, 2.426839, 19.505125], [8.190926, 0.953367, 18.830702], [1.182611, -0.55158, 18.134168], [8.194707, 3.448143, 17.423392], [1.182611, 1.94311, 16.723078], [8.193545, 0.466869, 16.017373], [1.182611, 4.452323, 15.306037], [8.192847, 2.963447, 14.622789], [1.182611, 1.496258, 13.868558], [8.194149, -0.016965, 13.268482], [1.182611, 4.025059, 12.391254], [8.193288, 2.46588, 11.924872], [1.182611, 1.082798, 10.731466], [8.193826, 4.97972, 10.648551], [1.182611, 3.867741, 9.143679], [8.194693, 2.282028, 9.318768], [1.182611, 1.363279, 7.519665], [8.19292, 5.286492, 8.043227]]}}, {"cell": "Σ11(332) tilt boundary with one Te", "site": "in place of one Ta, 0.1 Å from site 6, 14 neighbours at 2.87–3.77 Å and the next at 4.35", "energy_from_the_grain_eV": -0.074, "k_mesh": [4, 6, 1], "energy_eV": -792587.8512917911, "stress_GPa": [[-1.4822, -0.0, -0.0], [-0.0, -0.6735, 0.119], [-0.0, 0.119, -0.4162]], "total_site_moment_bohr_magnetons": 0.0, "start_made_by": "relaxation in the learned potential PET-OMat", "start_angstrom": {"symbols": ["Ta", "Ta", "Ta", "Ta", "Ta", "Ta", "Ta", "Ta", "Ta", "Ta", "Ta", "Ta", "Ta", "Ta", "Ta", "Ta", "Ta", "Ta", "Ta", "Ta", "Ta", "Ta", "Ta", "Ta", "Ta", "Ta", "Ta", "Ta", "Ta", "Ta", "Ta", "Ta", "Ta", "Ta", "Ta", "Ta", "Ta", "Ta", "Ta", "Ta", "Ta", "Ta", "Ta", "Ta", "Ta", "Ta", "Ta", "Ta", "Ta", "Ta", "Ta", "Ta", "Ta", "Ta", "Ta", "Ta", "Ta", "Ta", "Ta", "Ta", "Ta", "Ta", "Ta", "Ta", "Ta", "Ta", "Ta", "Ta", "Ta", "Ta", "Ta", "Ta", "Ta", "Ta", "Te", "Ta", "Ta", "Ta", "Ta", "Ta"], "cell": [[9.348517, 0.0, 0.0], [0.0, 5.481054, 0.0], [0.0, 0.0, 28.438871]], "positions": [[5.856871, 3.247466, 22.1432], [8.193959, 1.659267, 21.88701], [5.856871, 0.562469, 23.425138], [8.194011, 4.474559, 23.56565], [5.856871, 3.088606, 24.743447], [8.193932, 1.520147, 25.194793], [5.856871, 5.569025, 26.070247], [8.193581, 4.046796, 26.655348], [5.856871, 2.578214, 27.42841], [8.191888, 1.078064, 28.095044], [1.182612, 5.065137, 0.360266], [3.522603, 3.581717, 1.066236], [1.182612, 2.075352, 1.752684], [3.524186, 0.604167, 2.483937], [1.182612, 4.577878, 3.145524], [3.530519, 3.108387, 3.875245], [1.182612, 1.596263, 4.583527], [3.530453, 5.606419, 5.275059], [1.182612, 4.139093, 6.02465], [3.499647, 2.592155, 6.585969], [5.856871, 0.24465, 20.821288], [3.519615, 4.154779, 20.381321], [5.856871, 2.70126, 19.519571], [3.520022, 1.200279, 18.879589], [5.856871, -0.294724, 18.141553], [3.52646, 3.702532, 17.43342], [5.856871, 2.193679, 16.752609], [3.522284, 0.717897, 16.029919], [5.856871, 4.682296, 15.344028], [3.513654, 3.19064, 14.63187], [5.856871, 1.714251, 13.89158], [3.551695, 0.17303, 13.282102], [5.856871, 4.217594, 12.476844], [3.609262, 2.666886, 11.908836], [5.856871, 1.143258, 10.925709], [3.428286, 5.095071, 10.575322], [5.856871, 3.73556, 9.44497], [3.50541, 2.210367, 9.198524], [5.856871, 1.236464, 7.56819], [3.58135, 5.054431, 7.948577], [1.182612, 3.2477, 22.14096], [3.519782, 1.659267, 21.88701], [1.182612, 0.561692, 23.42205], [3.519731, 4.474559, 23.56565], [1.182612, 3.08728, 24.74152], [3.51981, 1.520147, 25.194793], [1.182612, 5.567457, 26.067487], [3.52016, 4.046796, 26.655348], [1.182612, 2.575516, 27.426408], [3.521853, 1.078064, 28.095044], [5.856871, 5.06735, 0.365346], [8.191138, 3.581717, 1.066236], [5.856871, 2.079783, 1.761625], [8.189556, 0.604167, 2.483937], [5.856871, 4.587827, 3.169922], [8.183223, 3.108387, 3.875245], [5.856871, 1.61653, 4.610517], [8.183288, 5.606419, 5.275059], [5.856871, 4.150692, 6.110909], [8.214094, 2.592155, 6.585969], [1.182612, 0.245052, 20.817012], [8.194127, 4.154779, 20.381321], [1.182612, 2.702557, 19.516292], [8.193719, 1.200279, 18.879589], [1.182612, -0.297113, 18.136941], [8.187281, 3.702532, 17.43342], [1.182612, 2.196583, 16.75721], [8.191458, 0.717897, 16.029919], [1.182612, 4.690797, 15.327225], [8.200087, 3.19064, 14.63187], [1.182612, 1.689453, 13.971362], [8.162046, 0.17303, 13.282102], [1.182612, 4.20735, 12.491729], [8.104479, 2.666886, 11.908836], [1.182612, 1.405778, 11.031453], [8.285455, 5.095071, 10.575322], [1.182612, 3.791167, 8.890039], [8.208331, 2.210367, 9.198524], [1.182612, 1.115358, 7.479158], [8.132392, 5.054431, 7.948577]]}, "relaxed_by_dft_angstrom": {"symbols": ["Ta", "Ta", "Ta", "Ta", "Ta", "Ta", "Ta", "Ta", "Ta", "Ta", "Ta", "Ta", "Ta", "Ta", "Ta", "Ta", "Ta", "Ta", "Ta", "Ta", "Ta", "Ta", "Ta", "Ta", "Ta", "Ta", "Ta", "Ta", "Ta", "Ta", "Ta", "Ta", "Ta", "Ta", "Ta", "Ta", "Ta", "Ta", "Ta", "Ta", "Ta", "Ta", "Ta", "Ta", "Ta", "Ta", "Ta", "Ta", "Ta", "Ta", "Ta", "Ta", "Ta", "Ta", "Ta", "Ta", "Ta", "Ta", "Ta", "Ta", "Ta", "Ta", "Ta", "Ta", "Ta", "Ta", "Ta", "Ta", "Ta", "Ta", "Ta", "Ta", "Ta", "Ta", "Te", "Ta", "Ta", "Ta", "Ta", "Ta"], "cell": [[9.348517, 0.0, 0.0], [0.0, 5.481054, 0.0], [0.0, 0.0, 28.438871]], "positions": [[5.856871, 3.267579, 22.113269], [8.194063, 1.683972, 21.978832], [5.856871, 0.543146, 23.446095], [8.195694, 4.443466, 23.554169], [5.856871, 3.050554, 24.714262], [8.194385, 1.497673, 25.198168], [5.856871, 5.535139, 26.061142], [8.194323, 4.027061, 26.661046], [5.856871, 2.553966, 27.411506], [8.193777, 1.064628, 28.103992], [1.182612, 5.042802, 0.362991], [3.521336, 3.564762, 1.07208], [1.182612, 2.059174, 1.757272], [3.523325, 0.575695, 2.47485], [1.182612, 4.549656, 3.161455], [3.529891, 3.068699, 3.871062], [1.182612, 1.559729, 4.58395], [3.531937, 5.544856, 5.247529], [1.182612, 4.083879, 6.001875], [3.508509, 2.537875, 6.58577], [5.856871, 0.270558, 20.844403], [3.521217, 4.190889, 20.343737], [5.856871, 2.735899, 19.4944], [3.519728, 1.223372, 18.872842], [5.856871, -0.261594, 18.139813], [3.525437, 3.729524, 17.43867], [5.856871, 2.221727, 16.750832], [3.520326, 0.747872, 16.034244], [5.856871, 4.706814, 15.348144], [3.517386, 3.232957, 14.629383], [5.856871, 1.747146, 13.912916], [3.550117, 0.235606, 13.265798], [5.856871, 4.274944, 12.477449], [3.592104, 2.737005, 11.877985], [5.856871, 1.243427, 10.988263], [3.473648, 5.136514, 10.558927], [5.856871, 3.771249, 9.425232], [3.521104, 2.195854, 9.189712], [5.856871, 1.164411, 7.644101], [3.547874, 5.003494, 7.939116], [1.182612, 3.272195, 22.105843], [3.519679, 1.683972, 21.978832], [1.182612, 0.546791, 23.436115], [3.518048, 4.443466, 23.554169], [1.182612, 3.045825, 24.710162], [3.519356, 1.497673, 25.198168], [1.182612, 5.530911, 26.057444], [3.519418, 4.027061, 26.661046], [1.182612, 2.549429, 27.409558], [3.519964, 1.064628, 28.103992], [5.856871, 5.04824, 0.368844], [8.192406, 3.564762, 1.07208], [5.856871, 2.06334, 1.769161], [8.190416, 0.575695, 2.47485], [5.856871, 4.561451, 3.184099], [8.183851, 3.068699, 3.871062], [5.856871, 1.578533, 4.620951], [8.181804, 5.544856, 5.247529], [5.856871, 4.102254, 6.066761], [8.205232, 2.537875, 6.58577], [1.182612, 0.268673, 20.834617], [8.192525, 4.190889, 20.343737], [1.182612, 2.738271, 19.483812], [8.194014, 1.223372, 18.872842], [1.182612, -0.261408, 18.126543], [8.188305, 3.729524, 17.43867], [1.182612, 2.232508, 16.756427], [8.193415, 0.747872, 16.034244], [1.182612, 4.727179, 15.319663], [8.196355, 3.232957, 14.629383], [1.182612, 1.745572, 13.990952], [8.163625, 0.235606, 13.265798], [1.182612, 4.250543, 12.479064], [8.121638, 2.737005, 11.877985], [1.182612, 1.401169, 11.062539], [8.240093, 5.136514, 10.558927], [1.182612, 3.744902, 8.979515], [8.192637, 2.195854, 9.189712], [1.182612, 1.087651, 7.508879], [8.165867, 5.003494, 7.939116]]}}, {"cell": "Σ11(332) tilt boundary with one Te", "site": "in place of one Ta, 0.4 Å from site 2, 14 neighbours at 2.86–3.70 Å and the next at 4.30", "energy_from_the_grain_eV": 0.004, "k_mesh": [4, 6, 1], "energy_eV": -792587.7617459137, "stress_GPa": [[-1.4927, -0.0, -0.0], [-0.0, -0.6494, 0.4069], [-0.0, 0.4069, -0.686]], "total_site_moment_bohr_magnetons": 0.0, "start_made_by": "relaxation in the learned potential PET-OMat", "start_angstrom": {"symbols": ["Ta", "Ta", "Ta", "Ta", "Ta", "Ta", "Ta", "Ta", "Ta", "Ta", "Ta", "Ta", "Ta", "Ta", "Ta", "Ta", "Ta", "Ta", "Ta", "Ta", "Ta", "Ta", "Ta", "Ta", "Ta", "Ta", "Ta", "Ta", "Ta", "Ta", "Ta", "Ta", "Ta", "Ta", "Ta", "Ta", "Ta", "Ta", "Ta", "Ta", "Ta", "Te", "Ta", "Ta", "Ta", "Ta", "Ta", "Ta", "Ta", "Ta", "Ta", "Ta", "Ta", "Ta", "Ta", "Ta", "Ta", "Ta", "Ta", "Ta", "Ta", "Ta", "Ta", "Ta", "Ta", "Ta", "Ta", "Ta", "Ta", "Ta", "Ta", "Ta", "Ta", "Ta", "Ta", "Ta", "Ta", "Ta", "Ta", "Ta"], "cell": [[9.348517, 0.0, 0.0], [0.0, 5.481054, 0.0], [0.0, 0.0, 28.438871]], "positions": [[5.761617, 3.270997, 21.992067], [8.193998, 1.743024, 22.140309], [5.951859, 0.219181, 23.294386], [8.193998, 4.139637, 23.836746], [5.882983, 2.719526, 24.667004], [8.193998, 1.187495, 25.262223], [5.856296, 5.198162, 26.019964], [8.193998, 3.714256, 26.735016], [5.862385, 2.208707, 27.426187], [8.193998, 0.728607, 28.132167], [1.172941, 4.707839, 0.385758], [3.51974, 3.229294, 1.090583], [1.180121, 1.730171, 1.794654], [3.51974, 0.241066, 2.483618], [1.181982, 4.249742, 3.236221], [3.51974, 2.737696, 3.833383], [1.182024, 1.29372, 4.702266], [3.51974, 5.216626, 5.18262], [1.18256, 3.823662, 6.358856], [3.51974, 2.240389, 6.448913], [5.797239, 0.578417, 20.623465], [3.51974, 4.389208, 20.218553], [5.929783, 3.119788, 19.362361], [3.51974, 1.583313, 18.808227], [5.84496, 0.092191, 18.00686], [3.51974, 4.051307, 17.326493], [5.868361, 2.564489, 16.646322], [3.51974, 1.081787, 15.941057], [5.871703, 5.050726, 15.252787], [3.51974, 3.567414, 14.536056], [5.862257, 2.053055, 13.860444], [3.51974, 0.568506, 13.148635], [5.859849, 4.540559, 12.453714], [3.51974, 3.050462, 11.753485], [5.858984, 1.565261, 11.01889], [3.51974, 5.5386, 10.401499], [5.857349, 4.080667, 9.557458], [3.51974, 2.52608, 9.04889], [5.856972, 1.112149, 7.921066], [3.51974, 5.00866, 7.783871], [1.277863, 3.270997, 21.992067], [3.51974, 1.477866, 22.402694], [1.08762, 0.219181, 23.294386], [3.51974, 4.174456, 23.883953], [1.156497, 2.719526, 24.667004], [3.51974, 1.21519, 25.386567], [1.183184, 5.198162, 26.019964], [3.51974, 3.710633, 26.73418], [1.177095, 2.208707, 27.426187], [3.51974, 0.727164, 28.151638], [5.866539, 4.707839, 0.385758], [8.193998, 3.225686, 1.089374], [5.859359, 1.730171, 1.794654], [8.193998, 0.240521, 2.484396], [5.857498, 4.249742, 3.236221], [8.193998, 2.737097, 3.835997], [5.857456, 1.29372, 4.702266], [8.193998, 5.216864, 5.184381], [5.85692, 3.823662, 6.358856], [8.193998, 2.24025, 6.452309], [1.242241, 0.578417, 20.623465], [8.193998, 4.550191, 20.783067], [1.109697, 3.119788, 19.362361], [8.193998, 1.485684, 18.925285], [1.19452, 0.092191, 18.00686], [8.193998, 4.037274, 17.422023], [1.171119, 2.564489, 16.646322], [8.193998, 1.065242, 15.977735], [1.167777, 5.050726, 15.252787], [8.193998, 3.554847, 14.559706], [1.177223, 2.053055, 13.860444], [8.193998, 0.563015, 13.158813], [1.179631, 4.540559, 12.453714], [8.193998, 3.047906, 11.758762], [1.180496, 1.565261, 11.01889], [8.193998, 5.535254, 10.403802], [1.182131, 4.080667, 9.557458], [8.193998, 2.524221, 9.052489], [1.182508, 1.112149, 7.921066], [8.193998, 5.007516, 7.785731]]}, "relaxed_by_dft_angstrom": {"symbols": ["Ta", "Ta", "Ta", "Ta", "Ta", "Ta", "Ta", "Ta", "Ta", "Ta", "Ta", "Ta", "Ta", "Ta", "Ta", "Ta", "Ta", "Ta", "Ta", "Ta", "Ta", "Ta", "Ta", "Ta", "Ta", "Ta", "Ta", "Ta", "Ta", "Ta", "Ta", "Ta", "Ta", "Ta", "Ta", "Ta", "Ta", "Ta", "Ta", "Ta", "Ta", "Te", "Ta", "Ta", "Ta", "Ta", "Ta", "Ta", "Ta", "Ta", "Ta", "Ta", "Ta", "Ta", "Ta", "Ta", "Ta", "Ta", "Ta", "Ta", "Ta", "Ta", "Ta", "Ta", "Ta", "Ta", "Ta", "Ta", "Ta", "Ta", "Ta", "Ta", "Ta", "Ta", "Ta", "Ta", "Ta", "Ta", "Ta", "Ta"], "cell": [[9.348517, 0.0, 0.0], [0.0, 5.481054, 0.0], [0.0, 0.0, 28.438871]], "positions": [[5.776973, 3.265339, 21.962853], [8.193998, 1.699578, 22.253515], [5.944135, 0.198929, 23.292063], [8.193998, 4.12015, 23.840315], [5.886313, 2.700688, 24.65963], [8.193998, 1.186385, 25.267583], [5.86018, 5.181899, 26.022746], [8.193998, 3.711575, 26.721373], [5.863826, 2.195882, 27.422354], [8.193998, 0.724073, 28.140524], [1.173699, 4.699589, 0.391742], [3.51974, 3.222945, 1.092742], [1.179991, 1.72496, 1.797044], [3.51974, 0.235915, 2.485342], [1.180909, 4.244796, 3.243064], [3.51974, 2.73637, 3.83291], [1.181716, 1.291776, 4.706879], [3.51974, 5.213809, 5.179785], [1.18275, 3.824596, 6.355472], [3.51974, 2.238915, 6.445101], [5.803633, 0.590136, 20.606747], [3.51974, 4.411111, 20.228587], [5.909884, 3.146747, 19.338719], [3.51974, 1.585294, 18.817619], [5.85544, 0.111391, 17.992396], [3.51974, 4.071269, 17.34541], [5.870032, 2.577298, 16.633598], [3.51974, 1.092716, 15.9419], [5.871751, 5.054713, 15.250689], [3.51974, 3.575103, 14.534664], [5.860934, 2.060737, 13.851797], [3.51974, 0.576955, 13.142992], [5.856771, 4.549919, 12.447963], [3.51974, 3.059701, 11.747651], [5.856987, 1.572017, 11.014816], [3.51974, 5.544793, 10.397192], [5.857152, 4.084682, 9.556773], [3.51974, 2.53206, 9.043997], [5.856816, 1.112187, 7.926975], [3.51974, 5.012668, 7.778642], [1.262507, 3.265339, 21.962853], [3.51974, 1.496227, 22.505969], [1.095344, 0.198929, 23.292063], [3.51974, 4.150042, 23.879302], [1.153167, 2.700688, 24.65963], [3.51974, 1.183947, 25.400006], [1.1793, 5.181899, 26.022746], [3.51974, 3.690008, 26.722693], [1.175654, 2.195882, 27.422354], [3.51974, 0.714695, 28.164998], [5.865781, 4.699589, 0.391742], [8.193998, 3.22316, 1.090048], [5.859489, 1.72496, 1.797044], [8.193998, 0.236405, 2.490578], [5.858571, 4.244796, 3.243064], [8.193998, 2.733136, 3.837879], [5.857763, 1.291776, 4.706879], [8.193998, 5.218773, 5.185036], [5.85673, 3.824596, 6.355472], [8.193998, 2.245317, 6.455045], [1.235846, 0.590136, 20.606747], [8.193998, 4.549548, 20.748154], [1.129596, 3.146747, 19.338719], [8.193998, 1.497458, 18.942909], [1.18404, 0.111391, 17.992396], [8.193998, 4.04201, 17.412663], [1.169448, 2.577298, 16.633598], [8.193998, 1.075852, 15.982466], [1.167728, 5.054713, 15.250689], [8.193998, 3.558909, 14.555467], [1.178545, 2.060737, 13.851797], [8.193998, 0.568287, 13.155885], [1.182709, 4.549919, 12.447963], [8.193998, 3.054082, 11.756355], [1.182492, 1.572017, 11.014816], [8.193998, 5.540492, 10.401637], [1.182327, 4.084682, 9.556773], [8.193998, 2.525486, 9.050343], [1.182664, 1.112187, 7.926975], [8.193998, 5.006547, 7.782788]]}}, {"cell": "clean Σ5(310) tilt boundary", "k_mesh": [3, 3, 2], "energy_eV": -1073966.1591123475, "stress_GPa": [[4.445, -0.6152, -0.0], [-0.6152, 2.4712, -0.0], [-0.0, -0.0, -0.3537]], "total_site_moment_bohr_magnetons": 0.0, "start_made_by": "relaxation in the learned potential PET-OMat", "start_angstrom": {"symbols": ["Ta", "Ta", "Ta", "Ta", "Ta", "Ta", "Ta", "Ta", "Ta", "Ta", "Ta", "Ta", "Ta", "Ta", "Ta", "Ta", "Ta", "Ta", "Ta", "Ta", "Ta", "Ta", "Ta", "Ta", "Ta", "Ta", "Ta", "Ta", "Ta", "Ta", "Ta", "Ta", "Ta", "Ta", "Ta", "Ta", "Ta", "Ta", "Ta", "Ta", "Ta", "Ta", "Ta", "Ta", "Ta", "Ta", "Ta", "Ta", "Ta", "Ta", "Ta", "Ta", "Ta", "Ta", "Ta", "Ta", "Ta", "Ta", "Ta", "Ta", "Ta", "Ta", "Ta", "Ta", "Ta", "Ta", "Ta", "Ta", "Ta", "Ta", "Ta", "Ta", "Ta", "Ta", "Ta", "Ta", "Ta", "Ta", "Ta", "Ta", "Ta", "Ta", "Ta", "Ta", "Ta", "Ta", "Ta", "Ta", "Ta", "Ta", "Ta", "Ta", "Ta", "Ta", "Ta", "Ta", "Ta", "Ta", "Ta", "Ta", "Ta", "Ta", "Ta", "Ta", "Ta", "Ta", "Ta", "Ta"], "cell": [[9.9156, 0.0, 0.0], [0.0, 10.45196, 0.0], [0.0, 0.0, 19.384134]], "positions": [[1.905677, 3.169323, 15.113275], [3.270764, 1.072866, 16.340495], [3.306898, 4.195458, 17.277204], [1.675744, 2.128927, 18.342843], [9.922451, 0.007897, 19.390489], [3.295758, 3.112848, 1.054], [1.664604, 1.046316, 2.11964], [1.700738, 4.168909, 3.056348], [3.065825, 2.072451, 4.283569], [1.079377, 0.556333, 13.975636], [4.097064, 3.685856, 12.748415], [2.480598, 1.582468, 11.811707], [2.502044, 4.741917, 10.746067], [0.833151, 2.620887, 9.698422], [2.469458, 0.499858, 8.650776], [2.490904, 3.659306, 7.585136], [0.874438, 1.555919, 6.648428], [3.892125, 4.685441, 5.421208], [3.558277, 8.395303, 15.113275], [4.923364, 6.298846, 16.340495], [4.959498, 9.421438, 17.277204], [3.328344, 7.354907, 18.342843], [1.659451, 5.233877, 19.390489], [4.948358, 8.338828, 1.054], [3.317204, 6.272296, 2.11964], [3.353338, 9.394889, 3.056348], [4.718425, 7.298431, 4.283569], [2.731977, 5.782313, 13.975636], [5.749664, 8.911836, 12.748415], [4.133198, 6.808448, 11.811707], [4.154644, 9.967897, 10.746067], [2.485751, 7.846867, 9.698422], [4.122058, 5.725838, 8.650776], [4.143504, 8.885286, 7.585136], [2.527038, 6.781899, 6.648428], [5.544725, 9.911421, 5.421208], [5.210877, 3.169323, 15.113275], [6.575964, 1.072866, 16.340495], [6.612098, 4.195458, 17.277204], [4.980944, 2.128927, 18.342843], [3.312051, 0.007897, 19.390489], [6.600958, 3.112848, 1.054], [4.969804, 1.046316, 2.11964], [5.005938, 4.168909, 3.056348], [6.371025, 2.072451, 4.283569], [4.384577, 0.556333, 13.975636], [7.402264, 3.685856, 12.748415], [5.785798, 1.582468, 11.811707], [5.807244, 4.741917, 10.746067], [4.138351, 2.620887, 9.698422], [5.774658, 0.499858, 8.650776], [5.796104, 3.659306, 7.585136], [4.179638, 1.555919, 6.648428], [7.197325, 4.685441, 5.421208], [6.863477, 8.395303, 15.113275], [8.228564, 6.298846, 16.340495], [8.264698, 9.421438, 17.277204], [6.633544, 7.354907, 18.342843], [4.964651, 5.233877, 19.390489], [8.253558, 8.338828, 1.054], [6.622404, 6.272296, 2.11964], [6.658538, 9.394889, 3.056348], [8.023625, 7.298431, 4.283569], [6.037177, 5.782313, 13.975636], [9.054864, 8.911836, 12.748415], [7.438398, 6.808448, 11.811707], [7.459844, 9.967897, 10.746067], [5.790951, 7.846867, 9.698422], [7.427258, 5.725838, 8.650776], [7.448704, 8.885286, 7.585136], [5.832238, 6.781899, 6.648428], [8.849925, 9.911421, 5.421208], [8.516077, 3.169323, 15.113275], [9.881164, 1.072866, 16.340495], [9.917298, 4.195458, 17.277204], [8.286144, 2.128927, 18.342843], [6.617251, 0.007897, 19.390489], [9.906158, 3.112848, 1.054], [8.275004, 1.046316, 2.11964], [8.311138, 4.168909, 3.056348], [9.676225, 2.072451, 4.283569], [7.689777, 0.556333, 13.975636], [0.791864, 3.685856, 12.748415], [9.090998, 1.582468, 11.811707], [9.112444, 4.741917, 10.746067], [7.443551, 2.620887, 9.698422], [9.079858, 0.499858, 8.650776], [9.101304, 3.659306, 7.585136], [7.484838, 1.555919, 6.648428], [0.586925, 4.685441, 5.421208], [0.253077, 8.395303, 15.113275], [1.618164, 6.298846, 16.340495], [1.654298, 9.421438, 17.277204], [0.023144, 7.354907, 18.342843], [8.269851, 5.233877, 19.390489], [1.643158, 8.338828, 1.054], [9.927604, 6.272296, 2.11964], [0.048138, 9.394889, 3.056348], [1.413225, 7.298431, 4.283569], [9.342377, 5.782313, 13.975636], [2.444464, 8.911836, 12.748415], [0.827998, 6.808448, 11.811707], [0.849444, 9.967897, 10.746067], [9.096151, 7.846867, 9.698422], [0.816858, 5.725838, 8.650776], [0.838304, 8.885286, 7.585136], [9.137438, 6.781899, 6.648428], [2.239525, 9.911421, 5.421208]]}, "relaxed_by_dft_angstrom": {"symbols": ["Ta", "Ta", "Ta", "Ta", "Ta", "Ta", "Ta", "Ta", "Ta", "Ta", "Ta", "Ta", "Ta", "Ta", "Ta", "Ta", "Ta", "Ta", "Ta", "Ta", "Ta", "Ta", "Ta", "Ta", "Ta", "Ta", "Ta", "Ta", "Ta", "Ta", "Ta", "Ta", "Ta", "Ta", "Ta", "Ta", "Ta", "Ta", "Ta", "Ta", "Ta", "Ta", "Ta", "Ta", "Ta", "Ta", "Ta", "Ta", "Ta", "Ta", "Ta", "Ta", "Ta", "Ta", "Ta", "Ta", "Ta", "Ta", "Ta", "Ta", "Ta", "Ta", "Ta", "Ta", "Ta", "Ta", "Ta", "Ta", "Ta", "Ta", "Ta", "Ta", "Ta", "Ta", "Ta", "Ta", "Ta", "Ta", "Ta", "Ta", "Ta", "Ta", "Ta", "Ta", "Ta", "Ta", "Ta", "Ta", "Ta", "Ta", "Ta", "Ta", "Ta", "Ta", "Ta", "Ta", "Ta", "Ta", "Ta", "Ta", "Ta", "Ta", "Ta", "Ta", "Ta", "Ta", "Ta", "Ta"], "cell": [[9.9156, 0.0, 0.0], [0.0, 10.45196, 0.0], [0.0, 0.0, 19.384134]], "positions": [[1.894236, 3.07881, 15.076923], [3.283706, 1.064273, 16.367725], [3.313852, 4.16955, 17.258926], [1.668382, 2.124021, 18.364263], [9.922451, 0.007897, 19.390489], [3.30312, 3.117753, 1.03258], [1.65765, 1.072225, 2.137918], [1.687796, 4.177501, 3.029118], [3.077266, 2.162964, 4.31992], [1.067936, 0.46582, 14.011987], [4.110006, 3.677263, 12.721185], [2.487552, 1.55656, 11.829985], [2.494682, 4.737011, 10.724647], [0.833151, 2.620887, 9.698422], [2.47682, 0.504763, 8.672196], [2.48395, 3.685215, 7.566859], [0.861496, 1.564511, 6.675658], [3.903566, 4.775954, 5.384856], [3.546836, 8.30479, 15.076923], [4.936306, 6.290253, 16.367725], [4.966452, 9.39553, 17.258926], [3.320982, 7.350001, 18.364263], [1.659451, 5.233877, 19.390489], [4.95572, 8.343733, 1.03258], [3.31025, 6.298205, 2.137918], [3.340396, 9.403481, 3.029118], [4.729866, 7.388944, 4.31992], [2.720536, 5.6918, 14.011987], [5.762606, 8.903243, 12.721185], [4.140152, 6.78254, 11.829985], [4.147282, 9.962991, 10.724647], [2.485751, 7.846867, 9.698422], [4.12942, 5.730743, 8.672196], [4.13655, 8.911195, 7.566859], [2.514096, 6.790491, 6.675658], [5.556166, 10.001934, 5.384856], [5.199436, 3.07881, 15.076923], [6.588906, 1.064273, 16.367725], [6.619052, 4.16955, 17.258926], [4.973582, 2.124021, 18.364263], [3.312051, 0.007897, 19.390489], [6.60832, 3.117753, 1.03258], [4.96285, 1.072225, 2.137918], [4.992996, 4.177501, 3.029118], [6.382466, 2.162964, 4.31992], [4.373136, 0.46582, 14.011987], [7.415206, 3.677263, 12.721185], [5.792752, 1.55656, 11.829985], [5.799882, 4.737011, 10.724647], [4.138351, 2.620887, 9.698422], [5.78202, 0.504763, 8.672196], [5.78915, 3.685215, 7.566859], [4.166696, 1.564511, 6.675658], [7.208766, 4.775954, 5.384856], [6.852036, 8.30479, 15.076923], [8.241506, 6.290253, 16.367725], [8.271652, 9.39553, 17.258926], [6.626182, 7.350001, 18.364263], [4.964651, 5.233877, 19.390489], [8.26092, 8.343733, 1.03258], [6.61545, 6.298205, 2.137918], [6.645596, 9.403481, 3.029118], [8.035066, 7.388944, 4.31992], [6.025736, 5.6918, 14.011987], [9.067806, 8.903243, 12.721185], [7.445352, 6.78254, 11.829985], [7.452482, 9.962991, 10.724647], [5.790951, 7.846867, 9.698422], [7.43462, 5.730743, 8.672196], [7.44175, 8.911195, 7.566859], [5.819296, 6.790491, 6.675658], [8.861366, 10.001934, 5.384856], [8.504636, 3.07881, 15.076923], [9.894106, 1.064273, 16.367725], [9.924252, 4.16955, 17.258926], [8.278782, 2.124021, 18.364263], [6.617251, 0.007897, 19.390489], [9.91352, 3.117753, 1.03258], [8.26805, 1.072225, 2.137918], [8.298196, 4.177501, 3.029118], [9.687666, 2.162964, 4.31992], [7.678336, 0.46582, 14.011987], [0.804806, 3.677263, 12.721185], [9.097952, 1.55656, 11.829985], [9.105082, 4.737011, 10.724647], [7.443551, 2.620887, 9.698422], [9.08722, 0.504763, 8.672196], [9.09435, 3.685215, 7.566859], [7.471896, 1.564511, 6.675658], [0.598366, 4.775954, 5.384856], [0.241636, 8.30479, 15.076923], [1.631106, 6.290253, 16.367725], [1.661252, 9.39553, 17.258926], [0.015782, 7.350001, 18.364263], [8.269851, 5.233877, 19.390489], [1.65052, 8.343733, 1.03258], [9.92065, 6.298205, 2.137918], [0.035196, 9.403481, 3.029118], [1.424666, 7.388944, 4.31992], [9.330936, 5.6918, 14.011987], [2.457406, 8.903243, 12.721185], [0.834952, 6.78254, 11.829985], [0.842082, 9.962991, 10.724647], [9.096151, 7.846867, 9.698422], [0.82422, 5.730743, 8.672196], [0.83135, 8.911195, 7.566859], [9.124496, 6.790491, 6.675658], [2.250966, 10.001934, 5.384856]]}}, {"cell": "Σ5(310) tilt boundary with one Te", "site": "in place of one Ta, 0.3 Å from site 2, 11 neighbours at 2.77–3.35 Å and the next at 3.93", "energy_from_the_grain_eV": -0.796, "k_mesh": [3, 3, 2], "energy_eV": -1071017.373866281, "stress_GPa": [[3.3005, -0.3784, 0.5077], [-0.3784, 1.5754, 0.0358], [0.5077, 0.0358, -0.5208]], "total_site_moment_bohr_magnetons": 0.0, "start_made_by": "relaxation in the learned potential PET-OMat", "start_angstrom": {"symbols": ["Ta", "Ta", "Ta", "Ta", "Ta", "Ta", "Ta", "Ta", "Ta", "Ta", "Ta", "Ta", "Ta", "Ta", "Ta", "Ta", "Te", "Ta", "Ta", "Ta", "Ta", "Ta", "Ta", "Ta", "Ta", "Ta", "Ta", "Ta", "Ta", "Ta", "Ta", "Ta", "Ta", "Ta", "Ta", "Ta", "Ta", "Ta", "Ta", "Ta", "Ta", "Ta", "Ta", "Ta", "Ta", "Ta", "Ta", "Ta", "Ta", "Ta", "Ta", "Ta", "Ta", "Ta", "Ta", "Ta", "Ta", "Ta", "Ta", "Ta", "Ta", "Ta", "Ta", "Ta", "Ta", "Ta", "Ta", "Ta", "Ta", "Ta", "Ta", "Ta", "Ta", "Ta", "Ta", "Ta", "Ta", "Ta", "Ta", "Ta", "Ta", "Ta", "Ta", "Ta", "Ta", "Ta", "Ta", "Ta", "Ta", "Ta", "Ta", "Ta", "Ta", "Ta", "Ta", "Ta", "Ta", "Ta", "Ta", "Ta", "Ta", "Ta", "Ta", "Ta", "Ta", "Ta", "Ta", "Ta"], "cell": [[9.9156, 0.0, 0.0], [0.0, 10.45196, 0.0], [0.0, 0.0, 19.384134]], "positions": [[1.915307, 3.069074, 15.080241], [3.303035, 1.061464, 16.384887], [3.336624, 4.165168, 17.273048], [1.698656, 2.126188, 18.370967], [9.957652, 0.004888, 19.386373], [3.356176, 3.121574, 1.063341], [1.697941, 1.084867, 2.15747], [1.745736, 4.134774, 3.111041], [3.445745, 2.12201, 4.168904], [1.057801, 0.467831, 14.021057], [4.078186, 3.67057, 12.724903], [2.446829, 1.555491, 11.826116], [2.448906, 4.722642, 10.715267], [0.785641, 2.623621, 9.726157], [2.487657, 0.470607, 8.746576], [2.401589, 3.706302, 7.516466], [0.695082, 1.453189, 6.78857], [3.81407, 4.857506, 5.36909], [3.555316, 8.299812, 15.085048], [4.953258, 6.284388, 16.378533], [4.991676, 9.38639, 17.258201], [3.34717, 7.34309, 18.37126], [1.69447, 5.230249, 19.398705], [4.998493, 8.329384, 1.02144], [3.342838, 6.274826, 2.15955], [3.384139, 9.426817, 2.986803], [4.646589, 7.483684, 4.358633], [2.711461, 5.686446, 14.020585], [5.731182, 8.893861, 12.750639], [4.104923, 6.770286, 11.830814], [4.117636, 9.947638, 10.759683], [2.448761, 7.850677, 9.708273], [4.090698, 5.734521, 8.666565], [4.118089, 8.915942, 7.565766], [2.468541, 6.830285, 6.708626], [5.508188, 10.111078, 5.354415], [5.194144, 3.08414, 15.082005], [6.603688, 1.064701, 16.369109], [6.64313, 4.162069, 17.261968], [5.006367, 2.126068, 18.362346], [3.339827, 0.004419, 19.379104], [6.654764, 3.12156, 1.026343], [5.060882, 1.051152, 2.095554], [5.064497, 4.173261, 3.081691], [6.618826, 2.108522, 4.220431], [4.330209, 0.483914, 14.012121], [7.387495, 3.672754, 12.736782], [5.755611, 1.559065, 11.848022], [5.756125, 4.728708, 10.729841], [4.082554, 2.629622, 9.688411], [5.735237, 0.513733, 8.696878], [5.730273, 3.706942, 7.562171], [4.133055, 1.592001, 6.706901], [7.288748, 4.742155, 5.422902], [6.870538, 8.289029, 15.085287], [8.261594, 6.280032, 16.382964], [8.294015, 9.390548, 17.259055], [6.652551, 7.343281, 18.369214], [4.994177, 5.232628, 19.400183], [8.294177, 8.326792, 1.03223], [6.627528, 6.298484, 2.149003], [6.691548, 9.363747, 3.051098], [8.15993, 7.339985, 4.282209], [6.004175, 5.692526, 14.01487], [9.042602, 8.883833, 12.755118], [7.416106, 6.771526, 11.839608], [7.388976, 9.938929, 10.783022], [5.744189, 7.835727, 9.706267], [7.369114, 5.743453, 8.68628], [7.381938, 8.938176, 7.58031], [5.801081, 6.790579, 6.651349], [8.725481, 10.001605, 5.299371], [8.51455, 3.073197, 15.080881], [9.912868, 1.063387, 16.37545], [9.954461, 4.160947, 17.262898], [8.312891, 2.124902, 18.357356], [6.656336, -0.002527, 19.37216], [9.98257, 3.118914, 1.049041], [8.339567, 1.055201, 2.114878], [8.325969, 4.188519, 3.011729], [9.815586, 2.228588, 4.241295], [7.670972, 0.465732, 14.023186], [0.777574, 3.673726, 12.738437], [9.06323, 1.551689, 11.841901], [9.069687, 4.72593, 10.729581], [7.387702, 2.632149, 9.722237], [8.968444, 0.468154, 8.797551], [9.038242, 3.746108, 7.589185], [7.428609, 1.579915, 6.718741], [0.425152, 5.027174, 5.303329], [0.252679, 8.295236, 15.088673], [1.653325, 6.284523, 16.38005], [1.683775, 9.389339, 17.264014], [0.043213, 7.343881, 18.371419], [8.307203, 5.225748, 19.385932], [1.676864, 8.335368, 1.025188], [9.976894, 6.28083, 2.143711], [0.066888, 9.425125, 3.024661], [1.472606, 7.468685, 4.320388], [9.314102, 5.691567, 14.018839], [2.428022, 8.885151, 12.7478], [0.806342, 6.770559, 11.838283], [0.810473, 9.946932, 10.75838], [9.058915, 7.857242, 9.713717], [0.78945, 5.731717, 8.68028], [0.793811, 8.957379, 7.578079], [9.070988, 6.867587, 6.742526], [2.33786, 10.009815, 5.369787]]}, "relaxed_by_dft_angstrom": {"symbols": ["Ta", "Ta", "Ta", "Ta", "Ta", "Ta", "Ta", "Ta", "Ta", "Ta", "Ta", "Ta", "Ta", "Ta", "Ta", "Ta", "Te", "Ta", "Ta", "Ta", "Ta", "Ta", "Ta", "Ta", "Ta", "Ta", "Ta", "Ta", "Ta", "Ta", "Ta", "Ta", "Ta", "Ta", "Ta", "Ta", "Ta", "Ta", "Ta", "Ta", "Ta", "Ta", "Ta", "Ta", "Ta", "Ta", "Ta", "Ta", "Ta", "Ta", "Ta", "Ta", "Ta", "Ta", "Ta", "Ta", "Ta", "Ta", "Ta", "Ta", "Ta", "Ta", "Ta", "Ta", "Ta", "Ta", "Ta", "Ta", "Ta", "Ta", "Ta", "Ta", "Ta", "Ta", "Ta", "Ta", "Ta", "Ta", "Ta", "Ta", "Ta", "Ta", "Ta", "Ta", "Ta", "Ta", "Ta", "Ta", "Ta", "Ta", "Ta", "Ta", "Ta", "Ta", "Ta", "Ta", "Ta", "Ta", "Ta", "Ta", "Ta", "Ta", "Ta", "Ta", "Ta", "Ta", "Ta", "Ta"], "cell": [[9.9156, 0.0, 0.0], [0.0, 10.45196, 0.0], [0.0, 0.0, 19.384134]], "positions": [[2.035755, 3.018385, 15.084635], [3.37554, 1.073809, 16.43628], [3.362502, 4.229566, 17.291798], [1.743908, 2.173157, 18.387742], [10.007463, 0.056601, 19.404452], [3.408849, 3.161636, 1.091945], [1.733009, 1.133557, 2.167128], [1.804176, 4.177908, 3.134497], [3.54912, 2.117997, 4.143416], [1.016441, 0.491057, 13.988839], [4.058058, 3.607808, 12.706132], [2.367056, 1.558098, 11.795617], [2.394747, 4.683203, 10.723783], [0.73571, 2.574559, 9.714074], [2.432947, 0.409074, 8.747368], [2.317482, 3.67674, 7.494085], [0.680952, 1.380301, 6.781302], [3.711137, 4.861107, 5.364192], [3.528737, 8.309769, 15.080837], [4.990007, 6.319641, 16.370457], [5.062983, 9.400707, 17.226852], [3.390017, 7.393162, 18.348757], [1.75323, 5.26464, 19.392924], [5.055961, 8.38028, 1.024687], [3.411339, 6.299031, 2.131394], [3.435177, 9.511025, 2.986124], [4.600875, 7.505784, 4.338421], [2.802619, 5.626367, 14.030954], [5.664504, 8.885353, 12.821787], [4.067545, 6.753199, 11.817852], [4.09276, 9.904488, 10.787456], [2.401648, 7.791169, 9.711135], [4.05247, 5.687282, 8.647516], [4.098746, 8.85798, 7.584575], [2.410356, 6.833816, 6.728592], [5.451445, 10.109717, 5.381143], [5.122766, 3.15012, 15.123115], [6.62144, 1.110106, 16.343664], [6.668923, 4.204283, 17.271869], [5.072148, 2.175747, 18.364627], [3.397104, 0.044207, 19.375691], [6.697222, 3.159874, 1.046453], [5.128072, 1.080181, 2.077501], [5.149623, 4.246682, 3.140003], [6.724899, 2.077064, 4.162748], [4.137557, 0.541295, 13.9602], [7.336477, 3.635555, 12.723457], [5.726639, 1.512839, 11.852355], [5.710245, 4.680688, 10.706945], [4.027841, 2.587697, 9.681995], [5.675846, 0.469378, 8.690087], [5.652149, 3.65905, 7.512725], [4.021597, 1.557943, 6.720167], [7.341429, 4.655268, 5.439319], [6.997238, 8.236566, 15.083302], [8.332207, 6.284296, 16.438392], [8.314491, 9.454094, 17.287288], [6.694729, 7.391775, 18.374942], [5.048361, 5.28715, 19.408465], [8.339008, 8.377069, 1.061927], [6.660888, 6.357897, 2.155544], [6.737459, 9.406035, 3.109838], [8.297392, 7.322035, 4.232242], [5.996815, 5.698801, 13.988787], [9.034931, 8.826948, 12.72509], [7.331518, 6.77197, 11.798168], [7.330926, 9.904863, 10.788444], [5.702147, 7.798369, 9.706226], [7.297532, 5.687917, 8.669239], [7.313335, 8.896634, 7.568627], [5.769499, 6.72626, 6.614372], [8.672092, 10.004704, 5.307622], [8.485005, 3.093143, 15.081866], [9.946043, 1.099042, 16.381863], [10.0287, 4.177374, 17.240999], [8.354061, 2.176785, 18.356961], [6.713116, 0.04128, 19.378232], [10.045405, 3.165068, 1.067097], [8.411593, 1.07335, 2.123431], [8.377056, 4.274188, 2.99707], [9.762712, 2.292632, 4.294619], [7.768387, 0.403076, 14.035606], [0.704767, 3.669331, 12.82419], [9.024945, 1.538138, 11.828846], [9.037375, 4.685405, 10.743529], [7.343098, 2.578363, 9.707389], [8.919336, 0.408962, 8.76147], [9.018195, 3.676336, 7.598603], [7.348445, 1.575941, 6.712037], [0.412094, 5.022857, 5.322542], [0.160124, 8.377208, 15.136717], [1.668106, 6.332974, 16.347267], [1.712771, 9.429653, 17.265432], [0.108098, 7.394331, 18.366855], [8.362872, 5.263796, 19.385103], [1.723835, 8.390699, 1.034413], [10.053071, 6.313897, 2.104368], [0.144581, 9.447114, 3.066205], [1.608779, 7.393128, 4.23914], [9.109306, 5.764501, 13.963817], [2.371474, 8.856182, 12.738264], [0.786299, 6.712049, 11.854033], [0.764611, 9.908531, 10.744592], [9.008638, 7.802956, 9.710054], [0.739652, 5.675403, 8.675226], [0.724148, 8.903013, 7.568622], [8.972549, 6.811968, 6.766132], [2.371971, 9.923194, 5.402822]]}}, {"cell": "Σ5(310) tilt boundary with one Te", "site": "in place of one Ta, 0.5 Å from site 1, with like sites only 2.94 Å apart, 10 neighbours at 2.76–3.25 Å and the next at 3.73", "energy_from_the_grain_eV": -0.597, "k_mesh": [3, 3, 2], "energy_eV": -1071017.17121396, "stress_GPa": [[3.2517, -0.3041, -0.1949], [-0.3041, 1.8255, -0.0263], [-0.1949, -0.0263, -0.7334]], "total_site_moment_bohr_magnetons": 0.0, "start_made_by": "relaxation in the learned potential PET-OMat", "start_angstrom": {"symbols": ["Ta", "Ta", "Ta", "Ta", "Ta", "Ta", "Ta", "Ta", "Ta", "Ta", "Ta", "Ta", "Ta", "Ta", "Ta", "Ta", "Ta", "Ta", "Ta", "Ta", "Ta", "Ta", "Ta", "Ta", "Ta", "Ta", "Ta", "Ta", "Ta", "Ta", "Ta", "Ta", "Ta", "Ta", "Ta", "Ta", "Ta", "Ta", "Ta", "Ta", "Ta", "Ta", "Ta", "Ta", "Ta", "Ta", "Ta", "Ta", "Ta", "Ta", "Ta", "Ta", "Ta", "Ta", "Ta", "Ta", "Ta", "Ta", "Ta", "Ta", "Ta", "Ta", "Ta", "Ta", "Ta", "Ta", "Ta", "Ta", "Ta", "Ta", "Ta", "Ta", "Ta", "Ta", "Ta", "Ta", "Ta", "Ta", "Ta", "Ta", "Ta", "Ta", "Ta", "Ta", "Ta", "Ta", "Ta", "Ta", "Ta", "Ta", "Ta", "Ta", "Ta", "Ta", "Ta", "Ta", "Ta", "Ta", "Ta", "Te", "Ta", "Ta", "Ta", "Ta", "Ta", "Ta", "Ta", "Ta"], "cell": [[9.9156, 0.0, 0.0], [0.0, 10.45196, 0.0], [0.0, 0.0, 19.384134]], "positions": [[2.06141, 2.934941, 15.028285], [3.322649, 1.059625, 16.415617], [3.33963, 4.19526, 17.257898], [1.674819, 2.139014, 18.373614], [9.923973, 0.023555, 19.407618], [3.313051, 3.133872, 1.04264], [1.658003, 1.08899, 2.146219], [1.693037, 4.189583, 3.033244], [3.073633, 2.176313, 4.333655], [1.123505, 0.35669, 14.049563], [4.13448, 3.626476, 12.68777], [2.469141, 1.537246, 11.852276], [2.466156, 4.712903, 10.745843], [0.824507, 2.606754, 9.724723], [2.469466, 0.499939, 8.687945], [2.476504, 3.674655, 7.570205], [0.862577, 1.554125, 6.681929], [3.904098, 4.780141, 5.389954], [3.523743, 8.301638, 15.110172], [4.979274, 6.321559, 16.406896], [4.950979, 9.429066, 17.315888], [3.313134, 7.354038, 18.380921], [1.671981, 5.242272, 19.391824], [4.958197, 8.357408, 1.052663], [3.310377, 6.310116, 2.148067], [3.335444, 9.421656, 3.028582], [4.700873, 7.421693, 4.331285], [2.959571, 5.582129, 14.096906], [5.772336, 8.873133, 12.725324], [4.129522, 6.768492, 11.793637], [4.143041, 9.955965, 10.725431], [2.490464, 7.840282, 9.681417], [4.120407, 5.7137, 8.653089], [4.137119, 8.901973, 7.554543], [2.506854, 6.779472, 6.67666], [5.548596, 10.02019, 5.390074], [5.212276, 3.130302, 15.073919], [6.601441, 1.102296, 16.391196], [6.665299, 4.207226, 17.268], [4.995857, 2.16351, 18.394248], [3.310654, 0.026219, 19.410171], [6.619663, 3.138198, 1.04786], [4.96836, 1.089271, 2.155168], [4.997468, 4.19486, 3.037433], [6.373262, 2.185065, 4.335707], [4.374153, 0.450293, 14.033363], [7.351353, 3.625748, 12.672019], [5.786204, 1.513067, 11.812405], [5.780866, 4.716809, 10.674044], [4.122166, 2.607862, 9.692825], [5.783687, 0.497841, 8.668952], [5.788719, 3.673811, 7.552708], [4.160772, 1.563467, 6.683444], [7.239939, 4.764337, 5.396859], [6.682263, 8.445249, 15.2133], [8.250388, 6.325651, 16.395702], [8.275503, 9.415996, 17.29326], [6.627793, 7.38104, 18.407882], [4.978442, 5.250796, 19.413508], [8.263608, 8.360373, 1.056617], [6.616799, 6.31589, 2.15471], [6.649569, 9.417152, 3.048889], [8.048735, 7.393278, 4.323136], [5.971956, 5.754835, 13.989743], [9.043165, 8.891908, 12.731735], [7.372355, 6.78931, 11.694759], [7.463781, 9.945043, 10.726056], [5.764744, 7.858321, 9.648152], [7.427017, 5.722278, 8.655763], [7.444368, 8.907523, 7.553089], [5.824673, 6.779278, 6.652389], [8.879275, 9.994921, 5.395334], [8.487137, 3.072443, 15.078922], [9.889183, 1.087875, 16.352482], [9.977129, 4.167753, 17.261436], [8.299157, 2.14845, 18.37682], [6.629617, 0.038035, 19.421758], [9.925312, 3.13379, 1.034038], [8.271449, 1.089083, 2.152812], [8.306934, 4.193063, 3.031524], [9.683431, 2.176509, 4.334479], [7.663985, 0.482834, 14.02636], [0.800865, 3.719119, 12.814565], [9.128466, 1.553877, 11.86897], [9.091581, 4.698599, 10.699115], [7.446844, 2.603708, 9.703235], [9.089524, 0.497699, 8.682522], [9.099254, 3.670003, 7.574418], [7.479322, 1.556151, 6.674939], [0.607342, 4.766915, 5.39416], [0.173168, 8.366473, 15.161585], [1.703009, 6.289636, 16.375861], [1.642345, 9.405535, 17.263057], [0.016039, 7.344285, 18.356278], [8.283875, 5.25477, 19.400563], [1.64613, 8.35136, 1.035681], [9.925607, 6.3097, 2.14132], [0.039384, 9.415301, 3.03345], [1.421338, 7.396192, 4.326784], [9.053297, 5.771896, 13.821271], [2.467953, 8.857375, 12.711049], [0.881992, 6.768654, 11.800646], [0.836448, 9.936709, 10.74442], [9.10919, 7.838814, 9.680605], [0.820686, 5.719928, 8.687525], [0.830599, 8.906371, 7.567581], [9.129097, 6.781083, 6.674995], [2.263171, 9.99725, 5.393689]]}, "relaxed_by_dft_angstrom": {"symbols": ["Ta", "Ta", "Ta", "Ta", "Ta", "Ta", "Ta", "Ta", "Ta", "Ta", "Ta", "Ta", "Ta", "Ta", "Ta", "Ta", "Ta", "Ta", "Ta", "Ta", "Ta", "Ta", "Ta", "Ta", "Ta", "Ta", "Ta", "Ta", "Ta", "Ta", "Ta", "Ta", "Ta", "Ta", "Ta", "Ta", "Ta", "Ta", "Ta", "Ta", "Ta", "Ta", "Ta", "Ta", "Ta", "Ta", "Ta", "Ta", "Ta", "Ta", "Ta", "Ta", "Ta", "Ta", "Ta", "Ta", "Ta", "Ta", "Ta", "Ta", "Ta", "Ta", "Ta", "Ta", "Ta", "Ta", "Ta", "Ta", "Ta", "Ta", "Ta", "Ta", "Ta", "Ta", "Ta", "Ta", "Ta", "Ta", "Ta", "Ta", "Ta", "Ta", "Ta", "Ta", "Ta", "Ta", "Ta", "Ta", "Ta", "Ta", "Ta", "Ta", "Ta", "Ta", "Ta", "Ta", "Ta", "Ta", "Ta", "Te", "Ta", "Ta", "Ta", "Ta", "Ta", "Ta", "Ta", "Ta"], "cell": [[9.9156, 0.0, 0.0], [0.0, 10.45196, 0.0], [0.0, 0.0, 19.384134]], "positions": [[2.104964, 2.963463, 15.070322], [3.373087, 1.042881, 16.428058], [3.405522, 4.185573, 17.295772], [1.703829, 2.142514, 18.351288], [9.968273, 0.026323, 19.387377], [3.355488, 3.127784, 1.082202], [1.668213, 1.105859, 2.171204], [1.745775, 4.173228, 3.092576], [3.257284, 2.114726, 4.283492], [1.263564, 0.310299, 14.062824], [4.073752, 3.635869, 12.720561], [2.411367, 1.559303, 11.833236], [2.406057, 4.710684, 10.775993], [0.772289, 2.603766, 9.741003], [2.388794, 0.486757, 8.680776], [2.403948, 3.670691, 7.573385], [0.857572, 1.528158, 6.630092], [3.78318, 4.835122, 5.368618], [3.54698, 8.34741, 15.121671], [4.997461, 6.322545, 16.393694], [5.023286, 9.4312, 17.318095], [3.385966, 7.385389, 18.397451], [1.732462, 5.238903, 19.406459], [5.031512, 8.363331, 1.054104], [3.380517, 6.278009, 2.135871], [3.361236, 9.470877, 2.998217], [4.593424, 7.46269, 4.325477], [2.816791, 5.657282, 14.057666], [5.712734, 8.873475, 12.727033], [4.090852, 6.751529, 11.788043], [4.091057, 9.94757, 10.721267], [2.435361, 7.837538, 9.683429], [4.080823, 5.698062, 8.640611], [4.122507, 8.866711, 7.575122], [2.432178, 6.7991, 6.718394], [5.463515, 10.043267, 5.398401], [5.223912, 3.142165, 15.100367], [6.647149, 1.105366, 16.41761], [6.67851, 4.237038, 17.304153], [5.038167, 2.169893, 18.400121], [3.348815, 0.036449, 19.408583], [6.661103, 3.139806, 1.055957], [5.049707, 1.07164, 2.124967], [5.069894, 4.186244, 3.100634], [6.53858, 2.08167, 4.256603], [4.320452, 0.503491, 13.990368], [7.298084, 3.580044, 12.651863], [5.701651, 1.528379, 11.765207], [5.716983, 4.716517, 10.673179], [4.052776, 2.619548, 9.683521], [5.738155, 0.479035, 8.690108], [5.723196, 3.683563, 7.53208], [4.089405, 1.555881, 6.732211], [7.329104, 4.687347, 5.415963], [6.717163, 8.438509, 15.184657], [8.328176, 6.3052, 16.386588], [8.350285, 9.403081, 17.244386], [6.700966, 7.382533, 18.385443], [5.038065, 5.262643, 19.426717], [8.316478, 8.363999, 1.072138], [6.643299, 6.328445, 2.175529], [6.705331, 9.413169, 3.097199], [8.214797, 7.342982, 4.278056], [5.921102, 5.749677, 13.935204], [8.972254, 8.933366, 12.838414], [7.308335, 6.823222, 11.677602], [7.439339, 9.940925, 10.75823], [5.716679, 7.850714, 9.644416], [7.360408, 5.703636, 8.639513], [7.386272, 8.903098, 7.552375], [5.822716, 6.7532, 6.597746], [8.759047, 10.057568, 5.361375], [8.385699, 3.1689, 15.128985], [9.89664, 1.118711, 16.272361], [10.025652, 4.172358, 17.261864], [8.360722, 2.150704, 18.342293], [6.694671, 0.030633, 19.396005], [9.984498, 3.134961, 1.028957], [8.34314, 1.054292, 2.11198], [8.334922, 4.23217, 2.998328], [9.563773, 2.222925, 4.333119], [7.461847, 0.605617, 13.958727], [0.737687, 3.697368, 12.877475], [9.098694, 1.546781, 11.910001], [9.053923, 4.700053, 10.726716], [7.401489, 2.60199, 9.699161], [9.057571, 0.492301, 8.681925], [9.087546, 3.632649, 7.595189], [7.410169, 1.5719, 6.71855], [0.516407, 4.802586, 5.396314], [0.443057, 8.196731, 15.070995], [1.803026, 6.284744, 16.474557], [1.669295, 9.431332, 17.258265], [0.070881, 7.358814, 18.372817], [8.330065, 5.26203, 19.400399], [1.681214, 8.366474, 1.045639], [10.009487, 6.293771, 2.121138], [0.106599, 9.409788, 3.079205], [1.564663, 7.31609, 4.267973], [8.927369, 5.809452, 13.741943], [2.452907, 8.800882, 12.694813], [0.785145, 6.805883, 11.80767], [0.771503, 9.931181, 10.768897], [9.040566, 7.847677, 9.680726], [0.765112, 5.706543, 8.714379], [0.758232, 8.918671, 7.556722], [9.0595, 6.773142, 6.720508], [2.357338, 9.923088, 5.42217]]}}, {"cell": "Σ5(310) tilt boundary with one Te", "site": "in place of one Ta, 0.1 Å from site 3, 13 neighbours at 2.84–3.47 Å and the next at 4.02", "energy_from_the_grain_eV": -0.181, "k_mesh": [3, 3, 2], "energy_eV": -1071016.7522854514, "stress_GPa": [[3.7531, -0.5122, 0.0876], [-0.5122, 1.9567, -0.1072], [0.0876, -0.1072, -0.853]], "total_site_moment_bohr_magnetons": 0.0, "start_made_by": "relaxation in the learned potential PET-OMat", "start_angstrom": {"symbols": ["Ta", "Ta", "Ta", "Ta", "Ta", "Ta", "Ta", "Ta", "Ta", "Ta", "Ta", "Ta", "Ta", "Ta", "Ta", "Ta", "Ta", "Ta", "Ta", "Ta", "Ta", "Ta", "Ta", "Ta", "Ta", "Ta", "Ta", "Ta", "Ta", "Ta", "Ta", "Ta", "Ta", "Ta", "Ta", "Ta", "Ta", "Ta", "Ta", "Ta", "Ta", "Ta", "Ta", "Ta", "Ta", "Ta", "Ta", "Ta", "Ta", "Ta", "Ta", "Ta", "Ta", "Ta", "Ta", "Ta", "Ta", "Ta", "Ta", "Ta", "Ta", "Ta", "Ta", "Ta", "Ta", "Te", "Ta", "Ta", "Ta", "Ta", "Ta", "Ta", "Ta", "Ta", "Ta", "Ta", "Ta", "Ta", "Ta", "Ta", "Ta", "Ta", "Ta", "Ta", "Ta", "Ta", "Ta", "Ta", "Ta", "Ta", "Ta", "Ta", "Ta", "Ta", "Ta", "Ta", "Ta", "Ta", "Ta", "Ta", "Ta", "Ta", "Ta", "Ta", "Ta", "Ta", "Ta", "Ta"], "cell": [[9.9156, 0.0, 0.0], [0.0, 10.45196, 0.0], [0.0, 0.0, 19.384134]], "positions": [[1.81258, 3.136012, 15.113124], [3.267026, 1.120267, 16.356249], [3.305173, 4.196257, 17.270244], [1.65949, 2.161928, 18.367504], [9.908511, 0.036274, 19.401633], [3.289034, 3.145925, 1.036111], [1.647341, 1.102115, 2.143665], [1.682258, 4.201772, 3.027452], [3.066558, 2.182932, 4.330361], [1.050864, 0.461523, 14.027533], [4.117857, 3.652424, 12.725884], [2.518389, 1.504062, 11.844546], [2.523727, 4.714305, 10.712591], [0.867912, 2.571014, 9.687324], [2.492739, 0.481352, 8.678249], [2.501375, 3.663736, 7.558443], [0.869362, 1.556118, 6.672294], [3.960122, 4.747087, 5.404456], [3.528363, 8.342661, 15.107363], [4.911099, 6.328595, 16.407857], [4.910436, 9.460482, 17.312765], [3.294279, 7.379265, 18.394518], [1.640228, 5.263648, 19.404133], [4.940809, 8.369863, 1.050081], [3.290966, 6.33094, 2.150107], [3.331954, 9.421466, 3.036189], [4.727603, 7.401509, 4.330982], [2.763932, 5.700722, 14.036878], [5.7776, 8.840455, 12.74165], [4.149336, 6.752205, 11.812479], [4.167818, 9.92363, 10.745744], [2.497277, 7.819414, 9.704622], [4.141035, 5.708839, 8.661437], [4.137137, 8.89426, 7.551805], [2.528317, 6.761231, 6.648039], [5.58019, 9.999783, 5.393812], [5.222944, 3.099651, 15.074176], [6.577351, 1.09293, 16.391505], [6.620875, 4.209714, 17.249205], [4.957746, 2.165374, 18.37488], [3.293169, 0.042911, 19.411123], [6.599431, 3.14814, 1.033292], [4.950341, 1.100191, 2.149122], [4.984975, 4.205493, 3.019144], [6.354887, 2.197092, 4.336284], [4.435284, 0.412174, 14.049279], [7.437231, 3.704097, 12.730434], [5.816628, 1.537876, 11.84997], [5.769198, 4.641767, 10.68786], [4.143264, 2.572868, 9.703132], [5.795869, 0.480507, 8.674187], [5.816183, 3.666816, 7.579383], [4.184585, 1.556629, 6.673925], [7.219306, 4.770261, 5.387907], [6.636936, 8.443004, 15.237036], [8.208822, 6.35327, 16.312871], [8.261416, 9.428704, 17.284907], [6.620751, 7.383127, 18.370739], [4.952947, 5.260065, 19.403067], [8.246722, 8.368587, 1.038865], [6.60557, 6.324637, 2.138517], [6.637547, 9.426858, 3.030193], [8.024706, 7.409415, 4.32361], [5.973724, 5.686299, 14.079123], [9.069871, 8.90357, 12.73606], [7.515979, 6.68963, 11.759348], [7.465061, 9.951542, 10.711513], [5.762332, 7.850554, 9.640037], [7.451589, 5.721126, 8.666427], [7.456106, 8.899124, 7.56229], [5.83332, 6.777252, 6.677629], [8.885488, 9.994972, 5.392151], [8.527853, 3.019231, 15.05943], [9.898669, 1.079649, 16.392465], [9.893755, 4.224108, 17.246284], [8.265978, 2.160239, 18.377676], [6.605942, 0.046922, 19.419691], [9.901653, 3.148684, 1.033002], [8.253114, 1.105684, 2.146581], [8.292537, 4.200505, 3.024898], [9.674754, 2.188609, 4.330713], [7.678926, 0.435259, 14.033751], [0.833968, 3.625289, 12.68409], [9.085394, 1.528927, 11.831229], [9.183232, 4.642973, 10.668573], [7.454726, 2.592556, 9.695824], [9.099042, 0.482555, 8.670913], [9.107236, 3.671846, 7.569373], [7.485169, 1.553495, 6.665591], [0.612955, 4.772336, 5.389393], [0.209284, 8.305259, 15.09924], [1.638882, 6.315651, 16.382248], [1.645803, 9.429418, 17.269465], [-0.016284, 7.375309, 18.360027], [8.257706, 5.261297, 19.39352], [1.633916, 8.369939, 1.041634], [9.907599, 6.324072, 2.139931], [0.026906, 9.434019, 3.022731], [1.38074, 7.427399, 4.334818], [9.564822, 5.536905, 14.15012], [2.447514, 8.858239, 12.727915], [0.849341, 6.757506, 11.826451], [0.85027, 9.931217, 10.739121], [9.174133, 7.857663, 9.622148], [0.851442, 5.709888, 8.656012], [0.85484, 8.891137, 7.543232], [9.125041, 6.771735, 6.669913], [2.275276, 10.005319, 5.40032]]}, "relaxed_by_dft_angstrom": {"symbols": ["Ta", "Ta", "Ta", "Ta", "Ta", "Ta", "Ta", "Ta", "Ta", "Ta", "Ta", "Ta", "Ta", "Ta", "Ta", "Ta", "Ta", "Ta", "Ta", "Ta", "Ta", "Ta", "Ta", "Ta", "Ta", "Ta", "Ta", "Ta", "Ta", "Ta", "Ta", "Ta", "Ta", "Ta", "Ta", "Ta", "Ta", "Ta", "Ta", "Ta", "Ta", "Ta", "Ta", "Ta", "Ta", "Ta", "Ta", "Ta", "Ta", "Ta", "Ta", "Ta", "Ta", "Ta", "Ta", "Ta", "Ta", "Ta", "Ta", "Ta", "Ta", "Ta", "Ta", "Ta", "Ta", "Te", "Ta", "Ta", "Ta", "Ta", "Ta", "Ta", "Ta", "Ta", "Ta", "Ta", "Ta", "Ta", "Ta", "Ta", "Ta", "Ta", "Ta", "Ta", "Ta", "Ta", "Ta", "Ta", "Ta", "Ta", "Ta", "Ta", "Ta", "Ta", "Ta", "Ta", "Ta", "Ta", "Ta", "Ta", "Ta", "Ta", "Ta", "Ta", "Ta", "Ta", "Ta", "Ta"], "cell": [[9.9156, 0.0, 0.0], [0.0, 10.45196, 0.0], [0.0, 0.0, 19.384134]], "positions": [[1.787499, 3.148739, 15.127486], [3.244821, 1.095616, 16.327887], [3.305783, 4.168585, 17.277344], [1.672807, 2.139248, 18.360964], [9.91405, 0.013348, 19.398365], [3.2983, 3.124004, 1.028605], [1.687561, 1.051852, 2.127048], [1.679535, 4.191108, 3.001881], [3.028782, 2.185993, 4.319118], [0.968248, 0.503845, 14.002228], [4.127139, 3.692725, 12.725683], [2.533987, 1.520466, 11.863993], [2.517304, 4.735527, 10.715676], [0.869731, 2.593636, 9.683594], [2.49853, 0.507746, 8.687063], [2.518926, 3.67753, 7.572924], [0.843373, 1.59624, 6.715306], [4.000857, 4.723269, 5.426391], [3.571864, 8.317735, 15.116865], [4.914154, 6.283772, 16.431426], [4.897579, 9.454817, 17.338338], [3.294623, 7.356444, 18.408117], [1.634737, 5.247372, 19.410452], [4.929891, 8.33936, 1.066559], [3.288981, 6.319759, 2.165465], [3.364179, 9.385301, 3.099481], [4.866167, 7.315873, 4.287581], [2.718663, 5.737972, 14.007859], [5.807284, 8.85529, 12.722939], [4.111615, 6.797138, 11.807778], [4.164382, 9.955293, 10.750652], [2.489118, 7.849735, 9.697871], [4.124421, 5.730477, 8.66359], [4.098711, 8.936173, 7.529152], [2.536882, 6.767188, 6.635349], [5.654807, 9.96795, 5.40137], [5.23817, 3.086038, 15.060698], [6.574292, 1.062476, 16.382301], [6.642936, 4.173175, 17.242239], [4.960355, 2.142853, 18.368022], [3.299185, 0.016314, 19.412418], [6.613633, 3.125698, 1.049236], [4.936336, 1.08024, 2.158222], [4.972584, 4.206202, 3.015924], [6.31954, 2.208125, 4.337756], [4.466591, 0.40556, 14.035447], [7.426927, 3.715465, 12.765109], [5.808148, 1.580792, 11.847608], [5.766592, 4.67187, 10.699286], [4.13911, 2.597915, 9.700975], [5.78721, 0.508067, 8.656252], [5.812627, 3.666638, 7.587168], [4.199082, 1.557619, 6.646797], [7.096779, 4.836581, 5.366022], [6.579019, 8.456588, 15.262037], [8.196283, 6.335091, 16.297577], [8.261415, 9.403875, 17.281859], [6.633695, 7.360828, 18.358341], [4.96374, 5.236357, 19.399541], [8.253488, 8.34811, 1.025048], [6.647003, 6.275516, 2.115644], [6.628529, 9.412661, 3.001017], [7.982128, 7.41214, 4.313852], [5.92129, 5.73278, 14.060929], [9.050696, 8.903316, 12.733307], [7.504521, 6.69071, 11.768662], [7.46802, 9.992324, 10.709328], [5.756055, 7.877559, 9.645318], [7.45209, 5.744362, 8.670213], [7.471629, 8.907411, 7.586755], [5.81597, 6.824715, 6.712328], [8.933379, 9.964047, 5.420333], [8.584338, 3.005688, 15.060236], [9.903867, 1.056783, 16.416592], [9.883602, 4.207273, 17.270076], [8.26326, 2.133242, 18.387298], [6.602112, 0.030127, 19.420123], [9.891604, 3.123633, 1.047702], [8.248466, 1.096655, 2.158642], [8.326349, 4.16322, 3.08076], [9.814855, 2.100664, 4.289177], [7.655197, 0.456882, 13.995047], [0.837251, 3.629646, 12.678428], [9.066312, 1.563527, 11.817296], [9.175563, 4.671066, 10.674875], [7.452142, 2.623273, 9.690361], [9.088141, 0.506407, 8.671716], [9.075237, 3.712764, 7.543787], [7.494211, 1.566802, 6.64956], [0.674063, 4.749343, 5.391214], [0.262052, 8.300815, 15.079679], [1.652649, 6.280152, 16.39233], [1.661538, 9.39963, 17.269946], [-0.012058, 7.356217, 18.354133], [8.26336, 5.238016, 19.389388], [1.645385, 8.345332, 1.05942], [9.894015, 6.302404, 2.148224], [0.009957, 9.432848, 3.015776], [1.336524, 7.441841, 4.342892], [9.614461, 5.555913, 14.138777], [2.443742, 8.90339, 12.749239], [0.848153, 6.787693, 11.827518], [0.849259, 9.961856, 10.747493], [9.162704, 7.870609, 9.633953], [0.841687, 5.725811, 8.643159], [0.864098, 8.892717, 7.561251], [9.131563, 6.77881, 6.639592], [2.128988, 10.072946, 5.374012]]}}, {"cell": "clean Σ5(210) tilt boundary", "k_mesh": [3, 5, 2], "energy_eV": -835308.8032134116, "stress_GPa": [[0.7953, 0.0157, -0.1755], [0.0157, 1.0416, 0.3076], [-0.1755, 0.3076, 0.9779]], "total_site_moment_bohr_magnetons": 0.0, "start_made_by": "relaxation in the learned potential PET-OMat", "start_angstrom": {"symbols": ["Ta", "Ta", "Ta", "Ta", "Ta", "Ta", "Ta", "Ta", "Ta", "Ta", "Ta", "Ta", "Ta", "Ta", "Ta", "Ta", "Ta", "Ta", "Ta", "Ta", "Ta", "Ta", "Ta", "Ta", "Ta", "Ta", "Ta", "Ta", "Ta", "Ta", "Ta", "Ta", "Ta", "Ta", "Ta", "Ta", "Ta", "Ta", "Ta", "Ta", "Ta", "Ta", "Ta", "Ta", "Ta", "Ta", "Ta", "Ta", "Ta", "Ta", "Ta", "Ta", "Ta", "Ta", "Ta", "Ta", "Ta", "Ta", "Ta", "Ta", "Ta", "Ta", "Ta", "Ta", "Ta", "Ta", "Ta", "Ta", "Ta", "Ta", "Ta", "Ta", "Ta", "Ta", "Ta", "Ta", "Ta", "Ta", "Ta", "Ta", "Ta", "Ta", "Ta", "Ta"], "cell": [[9.9156, 0.0, 0.0], [0.0, 7.390652, -0.0], [-0.110173, -1.354953, 21.16825]], "positions": [[2.331821, 5.720113, 16.46456], [0.707757, 3.437848, 17.27122], [2.367544, 1.198331, 17.72173], [0.707716, -0.966713, 18.577754], [2.358245, 4.180233, 19.387665], [0.709623, 1.94522, 20.054784], [2.362654, -0.242961, 20.779695], [0.817582, 6.259807, 0.418793], [2.470614, 4.071626, 1.143704], [0.821991, 1.836613, 1.810823], [2.47252, 6.983559, 2.620734], [0.812692, 4.818515, 3.476759], [2.47248, 2.578999, 3.927269], [0.848415, 0.296733, 4.733928], [2.388651, 2.924441, 15.149951], [0.732901, 0.554519, 15.19056], [2.448808, 5.698879, 13.828199], [0.764346, 3.420771, 13.027837], [2.407358, 1.151519, 12.613244], [0.765947, 6.351472, 11.695096], [2.420421, 4.150055, 10.894097], [0.759815, 1.866792, 10.304392], [2.41429, -0.334626, 9.503392], [0.772878, 4.865328, 8.585244], [2.41589, 2.596075, 8.170651], [0.731429, 0.317967, 7.370289], [2.447335, 5.462327, 6.007928], [0.791585, 3.092405, 6.048538], [5.637021, 5.720113, 16.46456], [4.012957, 3.437848, 17.27122], [5.672744, 1.198331, 17.72173], [4.012916, -0.966713, 18.577754], [5.663445, 4.180233, 19.387665], [4.014823, 1.94522, 20.054784], [5.667854, -0.242961, 20.779695], [4.122782, 6.259807, 0.418793], [5.775814, 4.071626, 1.143704], [4.127191, 1.836613, 1.810823], [5.77772, 6.983559, 2.620734], [4.117892, 4.818515, 3.476759], [5.77768, 2.578999, 3.927269], [4.153615, 0.296733, 4.733928], [5.693851, 2.924441, 15.149951], [4.038101, 0.554519, 15.19056], [5.754008, 5.698879, 13.828199], [4.069546, 3.420771, 13.027837], [5.712558, 1.151519, 12.613244], [4.071147, 6.351472, 11.695096], [5.725621, 4.150055, 10.894097], [4.065015, 1.866792, 10.304392], [5.71949, -0.334626, 9.503392], [4.078078, 4.865328, 8.585244], [5.72109, 2.596075, 8.170651], [4.036629, 0.317967, 7.370289], [5.752535, 5.462327, 6.007928], [4.096785, 3.092405, 6.048538], [8.942221, 5.720113, 16.46456], [7.318157, 3.437848, 17.27122], [8.977944, 1.198331, 17.72173], [7.318116, -0.966713, 18.577754], [8.968645, 4.180233, 19.387665], [7.320023, 1.94522, 20.054784], [8.973054, -0.242961, 20.779695], [7.427982, 6.259807, 0.418793], [9.081014, 4.071626, 1.143704], [7.432391, 1.836613, 1.810823], [9.08292, 6.983559, 2.620734], [7.423092, 4.818515, 3.476759], [9.08288, 2.578999, 3.927269], [7.458815, 0.296733, 4.733928], [8.999051, 2.924441, 15.149951], [7.343301, 0.554519, 15.19056], [9.059208, 5.698879, 13.828199], [7.374746, 3.420771, 13.027837], [9.017758, 1.151519, 12.613244], [7.376347, 6.351472, 11.695096], [9.030821, 4.150055, 10.894097], [7.370215, 1.866792, 10.304392], [9.02469, -0.334626, 9.503392], [7.383278, 4.865328, 8.585244], [9.02629, 2.596075, 8.170651], [7.341829, 0.317967, 7.370289], [9.057735, 5.462327, 6.007928], [7.401985, 3.092405, 6.048538]]}, "relaxed_by_dft_angstrom": {"symbols": ["Ta", "Ta", "Ta", "Ta", "Ta", "Ta", "Ta", "Ta", "Ta", "Ta", "Ta", "Ta", "Ta", "Ta", "Ta", "Ta", "Ta", "Ta", "Ta", "Ta", "Ta", "Ta", "Ta", "Ta", "Ta", "Ta", "Ta", "Ta", "Ta", "Ta", "Ta", "Ta", "Ta", "Ta", "Ta", "Ta", "Ta", "Ta", "Ta", "Ta", "Ta", "Ta", "Ta", "Ta", "Ta", "Ta", "Ta", "Ta", "Ta", "Ta", "Ta", "Ta", "Ta", "Ta", "Ta", "Ta", "Ta", "Ta", "Ta", "Ta", "Ta", "Ta", "Ta", "Ta", "Ta", "Ta", "Ta", "Ta", "Ta", "Ta", "Ta", "Ta", "Ta", "Ta", "Ta", "Ta", "Ta", "Ta", "Ta", "Ta", "Ta", "Ta", "Ta", "Ta"], "cell": [[9.9156, 0.0, 0.0], [0.0, 7.390652, 0.0], [-0.110173, -1.354953, 21.16825]], "positions": [[2.364726, 5.75536, 16.463257], [0.719216, 3.47511, 17.212908], [2.372584, 1.212873, 17.732911], [0.716067, -0.950375, 18.573926], [2.365039, 4.183487, 19.363281], [0.711628, 1.952813, 20.061091], [2.363083, -0.239271, 20.784407], [0.817154, 6.256117, 0.414081], [2.468608, 4.064034, 1.137398], [0.815198, 1.833359, 1.835207], [2.464169, 6.967221, 2.624562], [0.807653, 4.803973, 3.465577], [2.461021, 2.541736, 3.985581], [0.815511, 0.261486, 4.735232], [2.391079, 2.833322, 15.153283], [0.73687, 0.506057, 15.173899], [2.424393, 5.732761, 13.83112], [0.758031, 3.450797, 13.090516], [2.407962, 1.176406, 12.5863], [0.762352, 6.370511, 11.702015], [2.417459, 4.134384, 10.928939], [0.762777, 1.882463, 10.269549], [2.417885, -0.353665, 9.496474], [0.772275, 4.84044, 8.612188], [2.422205, 2.56605, 8.107973], [0.755844, 0.284086, 7.367368], [2.443366, 5.51079, 6.024589], [0.789157, 3.183525, 6.045205], [5.669926, 5.75536, 16.463257], [4.024416, 3.47511, 17.212908], [5.677784, 1.212873, 17.732911], [4.021267, -0.950375, 18.573926], [5.670239, 4.183487, 19.363281], [4.016828, 1.952813, 20.061091], [5.668283, -0.239271, 20.784407], [4.122354, 6.256117, 0.414081], [5.773808, 4.064034, 1.137398], [4.120398, 1.833359, 1.835207], [5.769369, 6.967221, 2.624562], [4.112853, 4.803973, 3.465577], [5.766221, 2.541736, 3.985581], [4.120711, 0.261486, 4.735232], [5.696279, 2.833322, 15.153283], [4.04207, 0.506057, 15.173899], [5.729593, 5.732761, 13.83112], [4.063231, 3.450797, 13.090516], [5.713162, 1.176406, 12.5863], [4.067552, 6.370511, 11.702015], [5.722659, 4.134384, 10.928939], [4.067977, 1.882463, 10.269549], [5.723085, -0.353665, 9.496474], [4.077475, 4.84044, 8.612188], [5.727405, 2.56605, 8.107973], [4.061044, 0.284086, 7.367368], [5.748566, 5.51079, 6.024589], [4.094357, 3.183525, 6.045205], [8.975126, 5.75536, 16.463257], [7.329616, 3.47511, 17.212908], [8.982984, 1.212873, 17.732911], [7.326467, -0.950375, 18.573926], [8.975439, 4.183487, 19.363281], [7.322028, 1.952813, 20.061091], [8.973483, -0.239271, 20.784407], [7.427554, 6.256117, 0.414081], [9.079008, 4.064034, 1.137398], [7.425598, 1.833359, 1.835207], [9.074569, 6.967221, 2.624562], [7.418053, 4.803973, 3.465577], [9.071421, 2.541736, 3.985581], [7.425911, 0.261486, 4.735232], [9.001479, 2.833322, 15.153283], [7.34727, 0.506057, 15.173899], [9.034793, 5.732761, 13.83112], [7.368431, 3.450797, 13.090516], [9.018362, 1.176406, 12.5863], [7.372752, 6.370511, 11.702015], [9.027859, 4.134384, 10.928939], [7.373177, 1.882463, 10.269549], [9.028285, -0.353665, 9.496474], [7.382675, 4.84044, 8.612188], [9.032605, 2.56605, 8.107973], [7.366244, 0.284086, 7.367368], [9.053766, 5.51079, 6.024589], [7.399557, 3.183525, 6.045205]]}}, {"cell": "Σ5(210) tilt boundary with one Te", "site": "in place of one Ta, 0.1 Å from site 3, with like sites only 2.63 Å apart, 12 neighbours at 2.74–3.49 Å and the next at 4.28", "energy_from_the_grain_eV": -0.777, "k_mesh": [3, 5, 2], "energy_eV": -832359.9926353637, "stress_GPa": [[0.2582, -0.0003, -0.2019], [-0.0003, 0.6687, 0.1798], [-0.2019, 0.1798, 0.4046]], "total_site_moment_bohr_magnetons": 0.0, "start_made_by": "relaxation in the learned potential PET-OMat", "start_angstrom": {"symbols": ["Ta", "Ta", "Ta", "Ta", "Ta", "Ta", "Ta", "Ta", "Ta", "Ta", "Ta", "Ta", "Ta", "Ta", "Ta", "Ta", "Ta", "Ta", "Ta", "Ta", "Ta", "Ta", "Ta", "Ta", "Ta", "Ta", "Ta", "Ta", "Ta", "Ta", "Ta", "Ta", "Ta", "Ta", "Ta", "Ta", "Ta", "Ta", "Ta", "Ta", "Ta", "Ta", "Ta", "Ta", "Ta", "Ta", "Ta", "Ta", "Ta", "Ta", "Ta", "Ta", "Ta", "Ta", "Ta", "Ta", "Ta", "Ta", "Ta", "Ta", "Ta", "Ta", "Ta", "Ta", "Ta", "Ta", "Ta", "Ta", "Ta", "Te", "Ta", "Ta", "Ta", "Ta", "Ta", "Ta", "Ta", "Ta", "Ta", "Ta", "Ta", "Ta", "Ta", "Ta"], "cell": [[9.9156, 0.0, 0.0], [0.0, 7.390652, 0.0], [-0.110173, -1.354953, 21.16825]], "positions": [[2.358242, 5.758228, 16.460341], [0.717616, 3.479547, 17.209306], [2.371394, 1.220679, 17.732868], [0.711507, -0.938058, 18.563972], [2.361974, 4.191039, 19.356898], [0.70642, 1.962575, 20.058821], [2.359974, -0.224042, 20.769834], [0.824317, 6.261094, 0.385057], [2.465785, 4.074347, 1.1336], [0.817343, 1.848379, 1.823011], [2.461711, 6.985342, 2.604948], [0.798469, 4.832713, 3.469779], [2.461283, 2.55801, 3.983116], [0.869319, 0.261472, 4.741373], [2.393425, 2.829708, 15.158119], [0.739309, 0.5031, 15.190838], [2.439424, 5.731463, 13.837428], [0.767053, 3.446406, 13.098483], [2.41284, 1.167982, 12.598555], [0.768082, 6.362633, 11.708866], [2.424361, 4.119133, 10.94493], [0.772305, 1.869985, 10.282369], [2.426968, -0.364363, 9.514888], [0.780267, 4.819642, 8.629733], [2.430412, 2.561914, 8.100452], [0.797001, 0.275, 7.39708], [2.447017, 5.479686, 6.08247], [0.762758, 3.167739, 6.035319], [5.663244, 5.757427, 16.460545], [4.022652, 3.479069, 17.208767], [5.67782, 1.220555, 17.733481], [4.020459, -0.938079, 18.563005], [5.66909, 4.189191, 19.349497], [4.01786, 1.963214, 20.056864], [5.663307, -0.2369, 20.775818], [4.107838, 6.260537, 0.379162], [5.769183, 4.084279, 1.15162], [4.111332, 1.851826, 1.816908], [5.741478, 6.979995, 2.541929], [4.118351, 4.832989, 3.468032], [5.760024, 2.542878, 3.949566], [4.088869, 0.248247, 4.728684], [5.699677, 2.828544, 15.158057], [4.043983, 0.502855, 15.188984], [5.744197, 5.72992, 13.838086], [4.069931, 3.44638, 13.100274], [5.717291, 1.169511, 12.605144], [4.076598, 6.362709, 11.710928], [5.730357, 4.119789, 10.9509], [4.071986, 1.870467, 10.285383], [5.726425, -0.365146, 9.517946], [4.076528, 4.817968, 8.636342], [5.733968, 2.566325, 8.127343], [4.064185, 0.277636, 7.38709], [5.693021, 5.477459, 6.214439], [4.128381, 3.153372, 6.038754], [8.968265, 5.757625, 16.460382], [7.328013, 3.478566, 17.21132], [8.981599, 1.220843, 17.733907], [7.324168, -0.940744, 18.564083], [8.971786, 4.189422, 19.350405], [7.321162, 1.964313, 20.054683], [8.974244, -0.238015, 20.777452], [7.429663, 6.266005, 0.397481], [9.082179, 4.082841, 1.155361], [7.423322, 1.86819, 1.779591], [9.100545, 6.978385, 2.561894], [7.42073, 4.792163, 3.443563], [9.069689, 2.526761, 3.955565], [7.392945, 0.191905, 4.714592], [9.00508, 2.829382, 15.157837], [7.349777, 0.502344, 15.189283], [9.052739, 5.730437, 13.836913], [7.376966, 3.444181, 13.100572], [9.025366, 1.169183, 12.604626], [7.380309, 6.363769, 11.716265], [9.035051, 4.121151, 10.948588], [7.381672, 1.86671, 10.289994], [9.035501, -0.363102, 9.512161], [7.388012, 4.858293, 8.645883], [9.045624, 2.56195, 8.120738], [7.379793, 0.364904, 7.454442], [9.097611, 5.483814, 6.194437], [7.402988, 3.267582, 6.07037]]}, "relaxed_by_dft_angstrom": {"symbols": ["Ta", "Ta", "Ta", "Ta", "Ta", "Ta", "Ta", "Ta", "Ta", "Ta", "Ta", "Ta", "Ta", "Ta", "Ta", "Ta", "Ta", "Ta", "Ta", "Ta", "Ta", "Ta", "Ta", "Ta", "Ta", "Ta", "Ta", "Ta", "Ta", "Ta", "Ta", "Ta", "Ta", "Ta", "Ta", "Ta", "Ta", "Ta", "Ta", "Ta", "Ta", "Ta", "Ta", "Ta", "Ta", "Ta", "Ta", "Ta", "Ta", "Ta", "Ta", "Ta", "Ta", "Ta", "Ta", "Ta", "Ta", "Ta", "Ta", "Ta", "Ta", "Ta", "Ta", "Ta", "Ta", "Ta", "Ta", "Ta", "Ta", "Te", "Ta", "Ta", "Ta", "Ta", "Ta", "Ta", "Ta", "Ta", "Ta", "Ta", "Ta", "Ta", "Ta", "Ta"], "cell": [[9.9156, 0.0, 0.0], [0.0, 7.390652, 0.0], [-0.110173, -1.354953, 21.16825]], "positions": [[2.369721, 5.74609, 16.467717], [0.72172, 3.462324, 17.215578], [2.375477, 1.202101, 17.728605], [0.717389, -0.964333, 18.576988], [2.367429, 4.160053, 19.367506], [0.704397, 1.93255, 20.062524], [2.365303, -0.247915, 20.777612], [0.835701, 6.231737, 0.387779], [2.470302, 4.046175, 1.139251], [0.816174, 1.814, 1.828103], [2.466512, 6.96145, 2.619967], [0.806013, 4.825492, 3.467367], [2.463825, 2.579097, 3.964494], [0.909715, 0.297277, 4.768542], [2.392567, 2.83412, 15.161015], [0.74041, 0.505781, 15.164612], [2.416838, 5.72849, 13.844867], [0.756934, 3.455791, 13.102152], [2.409888, 1.186539, 12.592928], [0.757739, 6.390532, 11.728653], [2.417475, 4.154388, 10.943947], [0.76661, 1.904257, 10.283572], [2.420896, -0.333971, 9.545243], [0.782026, 4.854297, 8.624016], [2.426716, 2.575527, 8.108255], [0.767377, 0.283097, 7.412375], [2.446104, 5.463429, 6.032623], [0.766554, 3.1307, 6.031243], [5.673655, 5.743196, 16.466527], [4.029526, 3.461199, 17.215721], [5.682919, 1.198929, 17.728392], [4.026058, -0.964187, 18.575625], [5.677607, 4.165554, 19.359408], [4.029099, 1.93298, 20.061741], [5.663271, -0.26457, 20.783573], [4.107153, 6.231638, 0.383684], [5.776941, 4.035089, 1.14793], [4.123908, 1.815696, 1.826489], [5.7173, 6.924794, 2.557713], [4.119294, 4.82255, 3.466417], [5.771931, 2.514534, 3.973084], [4.042775, 0.293768, 4.761181], [5.70197, 2.834193, 15.156414], [4.044933, 0.506232, 15.168802], [5.723656, 5.731502, 13.840975], [4.062467, 3.456512, 13.103259], [5.712647, 1.187664, 12.595343], [4.071574, 6.390304, 11.727074], [5.719027, 4.159095, 10.944438], [4.069881, 1.904149, 10.283071], [5.732877, -0.311641, 9.516079], [4.071739, 4.853651, 8.62438], [5.730408, 2.623167, 8.136494], [4.073441, 0.280105, 7.408175], [5.690002, 5.516992, 6.158581], [4.122442, 3.12438, 6.032343], [8.980028, 5.745486, 16.468353], [7.333833, 3.460916, 17.218657], [8.984674, 1.199242, 17.728174], [7.329002, -0.967698, 18.578065], [8.974351, 4.165562, 19.360021], [7.325098, 1.936511, 20.053298], [8.983741, -0.264344, 20.784722], [7.431681, 6.222288, 0.411688], [9.082312, 4.033692, 1.150272], [7.427283, 1.799201, 1.808673], [9.131092, 6.927168, 2.566107], [7.42176, 4.761167, 3.440751], [9.06806, 2.507188, 3.972684], [7.416416, 0.172045, 4.649143], [9.000017, 2.834285, 15.156057], [7.350309, 0.505314, 15.167442], [9.026554, 5.729325, 13.842672], [7.367696, 3.456104, 13.095311], [9.021839, 1.186905, 12.595373], [7.372384, 6.393566, 11.716667], [9.032033, 4.159861, 10.944565], [7.376796, 1.911512, 10.278152], [9.022659, -0.311369, 9.514204], [7.384145, 4.918249, 8.625613], [9.041234, 2.620812, 8.135683], [7.373667, 0.439882, 7.373843], [9.107935, 5.525409, 6.154251], [7.406498, 3.358401, 6.077497]]}}, {"cell": "Σ5(210) tilt boundary with one Te", "site": "in place of one Ta, 0.1 Å from site 3, with like sites only 2.63 Å apart, 12 neighbours at 2.73–3.45 Å and the next at 4.28", "energy_from_the_grain_eV": -0.725, "k_mesh": [3, 5, 2], "energy_eV": -832359.939891767, "stress_GPa": [[0.2804, -0.0015, -0.1985], [-0.0015, 0.6628, 0.4125], [-0.1985, 0.4125, 0.3751]], "total_site_moment_bohr_magnetons": 0.0, "start_made_by": "relaxation in the learned potential PET-OMat", "start_angstrom": {"symbols": ["Ta", "Ta", "Ta", "Ta", "Ta", "Ta", "Ta", "Ta", "Ta", "Ta", "Ta", "Ta", "Ta", "Ta", "Ta", "Ta", "Ta", "Ta", "Ta", "Ta", "Ta", "Ta", "Ta", "Ta", "Ta", "Te", "Ta", "Ta", "Ta", "Ta", "Ta", "Ta", "Ta", "Ta", "Ta", "Ta", "Ta", "Ta", "Ta", "Ta", "Ta", "Ta", "Ta", "Ta", "Ta", "Ta", "Ta", "Ta", "Ta", "Ta", "Ta", "Ta", "Ta", "Ta", "Ta", "Ta", "Ta", "Ta", "Ta", "Ta", "Ta", "Ta", "Ta", "Ta", "Ta", "Ta", "Ta", "Ta", "Ta", "Ta", "Ta", "Ta", "Ta", "Ta", "Ta", "Ta", "Ta", "Ta", "Ta", "Ta", "Ta", "Ta", "Ta", "Ta"], "cell": [[9.9156, 0.0, 0.0], [0.0, 7.390652, 0.0], [-0.110173, -1.354953, 21.16825]], "positions": [[2.361734, 5.755118, 16.478232], [0.718673, 3.472839, 17.217805], [2.374824, 1.212309, 17.737703], [0.715427, -0.948868, 18.575166], [2.365063, 4.180134, 19.364068], [0.712012, 1.950878, 20.061253], [2.364408, -0.238383, 20.776821], [0.817039, 6.252634, 0.402177], [2.469927, 4.059001, 1.129431], [0.815207, 1.827712, 1.824262], [2.472963, 6.964561, 2.592932], [0.808846, 4.826945, 3.456089], [2.463093, 2.538424, 3.974388], [0.825349, 0.322795, 4.648135], [2.395951, 2.829915, 15.168495], [0.739589, 0.507876, 15.189136], [2.426941, 5.731819, 13.862326], [0.763202, 3.462368, 13.110925], [2.412547, 1.179585, 12.607673], [0.762853, 6.383843, 11.729636], [2.426289, 4.159295, 10.933971], [0.766004, 1.918859, 10.345384], [2.445746, -0.343921, 9.580362], [0.771841, 4.820326, 8.655217], [2.429229, 2.566546, 8.155711], [0.804349, 0.210236, 7.3837], [2.497273, 5.471912, 5.900508], [0.786549, 3.258425, 6.033489], [5.667067, 5.755641, 16.473462], [4.025841, 3.474153, 17.219317], [5.679289, 1.210312, 17.735148], [4.022374, -0.952037, 18.578392], [5.670158, 4.180228, 19.366065], [4.020126, 1.950702, 20.060972], [5.669396, -0.241133, 20.784617], [4.122561, 6.253123, 0.409033], [5.776451, 4.058367, 1.137479], [4.125983, 1.831024, 1.830413], [5.770365, 6.963731, 2.609464], [4.119805, 4.789454, 3.461675], [5.768875, 2.536853, 4.003041], [4.131339, 0.251873, 4.721982], [5.700104, 2.832516, 15.165884], [4.047245, 0.502234, 15.161956], [5.741874, 5.730189, 13.847436], [4.066499, 3.457249, 13.107512], [5.720706, 1.194573, 12.601861], [4.079793, 6.384998, 11.757356], [5.728785, 4.152461, 10.947609], [4.077509, 1.903548, 10.301714], [5.724417, -0.337143, 9.529334], [4.077248, 4.864885, 8.625634], [5.726344, 2.5805, 8.121471], [4.080663, 0.269676, 7.383043], [5.7472, 5.479875, 6.004362], [4.064337, 3.151607, 6.063394], [8.969718, 5.756451, 16.477454], [7.328459, 3.474041, 17.219935], [8.983217, 1.212698, 17.738108], [7.324996, -0.951789, 18.57959], [8.974451, 4.180485, 19.365345], [7.321392, 1.951016, 20.06308], [8.9732, -0.239022, 20.778149], [7.429977, 6.253311, 0.411266], [9.079808, 4.061041, 1.133304], [7.424888, 1.830653, 1.834833], [9.075681, 6.967879, 2.6058], [7.418519, 4.791784, 3.469372], [9.068907, 2.531537, 3.982123], [7.40308, 0.251773, 4.71548], [9.000566, 2.83376, 15.167145], [7.352527, 0.506258, 15.163921], [9.048843, 5.733576, 13.858789], [7.37741, 3.457134, 13.103502], [9.021059, 1.180691, 12.603583], [7.376215, 6.384912, 11.743091], [9.027575, 4.156025, 10.928666], [7.373543, 1.897842, 10.289396], [9.009694, -0.346558, 9.547224], [7.392918, 4.865757, 8.623176], [9.038238, 2.539209, 8.149449], [7.289341, 0.281916, 7.370345], [9.018967, 5.478008, 5.921674], [7.430916, 3.170183, 6.069989]]}, "relaxed_by_dft_angstrom": {"symbols": ["Ta", "Ta", "Ta", "Ta", "Ta", "Ta", "Ta", "Ta", "Ta", "Ta", "Ta", "Ta", "Ta", "Ta", "Ta", "Ta", "Ta", "Ta", "Ta", "Ta", "Ta", "Ta", "Ta", "Ta", "Ta", "Te", "Ta", "Ta", "Ta", "Ta", "Ta", "Ta", "Ta", "Ta", "Ta", "Ta", "Ta", "Ta", "Ta", "Ta", "Ta", "Ta", "Ta", "Ta", "Ta", "Ta", "Ta", "Ta", "Ta", "Ta", "Ta", "Ta", "Ta", "Ta", "Ta", "Ta", "Ta", "Ta", "Ta", "Ta", "Ta", "Ta", "Ta", "Ta", "Ta", "Ta", "Ta", "Ta", "Ta", "Ta", "Ta", "Ta", "Ta", "Ta", "Ta", "Ta", "Ta", "Ta", "Ta", "Ta", "Ta", "Ta", "Ta", "Ta"], "cell": [[9.9156, 0.0, 0.0], [0.0, 7.390652, 0.0], [-0.110173, -1.354953, 21.16825]], "positions": [[2.371444, 5.764911, 16.490076], [0.724832, 3.484074, 17.210697], [2.376127, 1.22204, 17.7362], [0.720416, -0.940832, 18.587149], [2.368254, 4.188927, 19.363619], [0.715374, 1.966321, 20.063067], [2.368965, -0.220645, 20.782985], [0.822102, 6.280217, 0.410864], [2.474359, 4.089282, 1.136951], [0.817647, 1.864295, 1.82901], [2.458833, 7.012447, 2.614022], [0.809802, 4.876159, 3.4626], [2.466497, 2.592355, 3.964981], [0.819972, 0.407785, 4.736387], [2.395313, 2.814561, 15.164355], [0.740525, 0.494376, 15.154798], [2.413957, 5.691848, 13.866105], [0.756768, 3.414277, 13.108693], [2.416127, 1.141577, 12.591826], [0.759859, 6.330714, 11.725207], [2.419113, 4.107297, 10.943379], [0.764764, 1.849183, 10.311459], [2.466815, -0.401467, 9.574512], [0.772736, 4.792272, 8.653298], [2.420844, 2.542985, 8.130853], [0.781138, 0.197954, 7.461194], [2.490884, 5.507811, 5.915226], [0.784646, 3.332524, 6.019109], [5.67656, 5.767306, 16.483143], [4.029829, 3.484756, 17.213275], [5.68255, 1.222984, 17.730751], [4.027589, -0.941663, 18.58274], [5.675125, 4.190326, 19.361965], [4.020908, 1.967713, 20.059672], [5.671809, -0.221102, 20.784103], [4.120465, 6.27596, 0.403355], [5.777392, 4.086293, 1.141019], [4.124716, 1.854732, 1.82961], [5.772562, 6.983201, 2.590045], [4.118948, 4.821309, 3.471096], [5.767952, 2.554597, 4.000462], [4.125362, 0.261133, 4.705751], [5.699357, 2.823391, 15.159681], [4.04603, 0.491591, 15.148827], [5.724229, 5.68757, 13.854598], [4.05572, 3.409822, 13.097513], [5.715757, 1.150729, 12.589758], [4.077254, 6.340677, 11.750968], [5.722471, 4.115912, 10.946121], [4.069186, 1.861965, 10.286236], [5.724456, -0.364694, 9.518391], [4.074432, 4.853741, 8.633543], [5.727035, 2.586412, 8.131897], [4.124636, 0.300415, 7.35542], [5.747678, 5.477836, 6.054795], [4.071112, 3.13817, 6.071272], [8.982758, 5.765077, 16.489033], [7.335425, 3.485046, 17.212747], [8.988538, 1.222237, 17.736491], [7.329076, -0.941359, 18.58249], [8.980949, 4.189309, 19.36358], [7.326784, 1.968035, 20.060341], [8.975833, -0.221125, 20.782492], [7.435683, 6.276028, 0.401869], [9.07962, 4.090813, 1.137651], [7.426843, 1.854788, 1.829091], [9.086698, 7.013356, 2.615102], [7.415909, 4.821648, 3.473254], [9.065329, 2.588926, 3.965117], [7.423431, 0.262487, 4.701213], [9.00218, 2.816187, 15.163701], [7.351834, 0.493374, 15.151689], [9.028914, 5.692601, 13.863724], [7.374379, 3.409479, 13.095839], [9.012706, 1.142654, 12.590316], [7.364042, 6.340216, 11.743851], [9.023879, 4.105455, 10.939991], [7.375158, 1.859533, 10.282219], [8.984128, -0.401873, 9.558839], [7.385058, 4.855352, 8.632119], [9.0395, 2.53235, 8.130745], [7.295706, 0.307891, 7.346645], [9.013441, 5.517533, 5.92967], [7.426351, 3.142864, 6.073962]]}}, {"cell": "Σ5(210) tilt boundary with one Te", "site": "in place of one Ta, 0.2 Å from site 2, 12 neighbours at 2.78–3.42 Å and the next at 4.44", "energy_from_the_grain_eV": -0.642, "k_mesh": [3, 5, 2], "energy_eV": -832359.8623541639, "stress_GPa": [[0.3381, 0.0004, -0.2029], [0.0004, 0.5129, 0.2537], [-0.2029, 0.2537, 0.6522]], "total_site_moment_bohr_magnetons": 0.0, "start_made_by": "relaxation in the learned potential PET-OMat", "start_angstrom": {"symbols": ["Ta", "Ta", "Ta", "Ta", "Ta", "Ta", "Ta", "Ta", "Ta", "Ta", "Ta", "Ta", "Ta", "Ta", "Ta", "Ta", "Ta", "Ta", "Ta", "Ta", "Ta", "Ta", "Ta", "Ta", "Ta", "Ta", "Ta", "Te", "Ta", "Ta", "Ta", "Ta", "Ta", "Ta", "Ta", "Ta", "Ta", "Ta", "Ta", "Ta", "Ta", "Ta", "Ta", "Ta", "Ta", "Ta", "Ta", "Ta", "Ta", "Ta", "Ta", "Ta", "Ta", "Ta", "Ta", "Ta", "Ta", "Ta", "Ta", "Ta", "Ta", "Ta", "Ta", "Ta", "Ta", "Ta", "Ta", "Ta", "Ta", "Ta", "Ta", "Ta", "Ta", "Ta", "Ta", "Ta", "Ta", "Ta", "Ta", "Ta", "Ta", "Ta", "Ta", "Ta"], "cell": [[9.9156, 0.0, 0.0], [0.0, 7.390652, 0.0], [-0.110173, -1.354953, 21.16825]], "positions": [[2.34861, 5.752534, 16.464218], [0.713715, 3.473678, 17.217868], [2.367482, 1.210777, 17.738968], [0.708317, -0.953367, 18.577976], [2.355534, 4.183517, 19.365684], [0.704083, 1.95274, 20.06581], [2.351494, -0.241888, 20.779593], [0.808233, 6.254376, 0.419549], [2.458237, 4.056606, 1.147385], [0.802838, 1.833883, 1.842569], [2.449783, 6.967463, 2.636336], [0.800462, 4.825936, 3.420602], [2.472904, 2.537357, 3.969176], [0.790203, 0.252283, 4.723594], [2.395353, 2.830677, 15.162408], [0.740539, 0.502925, 15.186818], [2.449496, 5.730721, 13.836118], [0.773803, 3.441705, 13.099283], [2.415464, 1.16069, 12.60386], [0.778145, 6.351824, 11.691236], [2.431892, 4.104609, 10.935484], [0.779934, 1.8591, 10.271299], [2.429752, -0.379769, 9.472809], [0.782435, 4.840878, 8.677725], [2.461966, 2.550182, 8.137737], [0.79375, 0.27796, 7.362204], [2.523714, 5.663832, 6.063425], [0.796715, 3.37131, 6.050976], [5.65417, 5.749963, 16.46419], [4.018957, 3.47256, 17.217673], [5.673717, 1.210742, 17.737946], [4.013521, -0.951764, 18.572887], [5.661852, 4.182287, 19.365921], [4.00536, 1.954025, 20.062364], [5.659436, -0.240248, 20.783643], [4.107529, 6.251687, 0.414786], [5.765264, 4.068128, 1.129436], [4.112943, 1.826056, 1.815408], [5.757937, 6.957219, 2.609426], [4.096451, 4.803499, 3.459712], [5.754775, 2.550825, 3.959761], [4.111137, 0.2951, 4.73166], [5.702369, 2.824338, 15.163623], [4.044102, 0.498955, 15.193072], [5.758138, 5.726891, 13.83675], [4.076984, 3.44339, 13.103685], [5.72589, 1.158989, 12.600988], [4.078234, 6.348554, 11.701395], [5.738565, 4.113079, 10.952669], [4.09109, 1.847978, 10.30502], [5.741174, -0.383474, 9.508271], [4.081431, 4.821379, 8.640407], [5.745659, 2.563981, 8.144661], [4.116219, 0.315799, 7.374623], [5.750943, 5.524698, 6.049078], [4.15232, 3.188496, 6.054717], [8.960478, 5.750902, 16.463511], [7.324414, 3.472725, 17.217894], [8.980117, 1.210501, 17.738945], [7.318809, -0.9517, 18.572424], [8.968152, 4.183439, 19.365672], [7.318328, 1.953928, 20.062186], [8.96755, -0.24188, 20.779171], [7.424211, 6.252021, 0.414745], [9.071891, 4.057229, 1.147252], [7.410547, 1.826183, 1.815492], [9.066545, 6.968122, 2.634169], [7.422138, 4.802744, 3.460696], [9.039505, 2.536814, 3.970156], [7.38478, 0.297936, 4.729129], [9.00715, 2.829694, 15.162148], [7.351907, 0.49785, 15.193735], [9.065988, 5.729503, 13.835445], [7.38722, 3.442846, 13.101854], [9.035074, 1.160096, 12.602653], [7.394472, 6.348271, 11.700497], [9.046333, 4.104321, 10.934284], [7.386727, 1.848533, 10.30208], [9.051879, -0.381276, 9.469639], [7.401691, 4.819903, 8.639979], [9.029016, 2.55107, 8.131093], [7.385048, 0.312697, 7.371387], [8.975608, 5.665619, 6.077484], [7.342786, 3.189478, 6.050209]]}, "relaxed_by_dft_angstrom": {"symbols": ["Ta", "Ta", "Ta", "Ta", "Ta", "Ta", "Ta", "Ta", "Ta", "Ta", "Ta", "Ta", "Ta", "Ta", "Ta", "Ta", "Ta", "Ta", "Ta", "Ta", "Ta", "Ta", "Ta", "Ta", "Ta", "Ta", "Ta", "Te", "Ta", "Ta", "Ta", "Ta", "Ta", "Ta", "Ta", "Ta", "Ta", "Ta", "Ta", "Ta", "Ta", "Ta", "Ta", "Ta", "Ta", "Ta", "Ta", "Ta", "Ta", "Ta", "Ta", "Ta", "Ta", "Ta", "Ta", "Ta", "Ta", "Ta", "Ta", "Ta", "Ta", "Ta", "Ta", "Ta", "Ta", "Ta", "Ta", "Ta", "Ta", "Ta", "Ta", "Ta", "Ta", "Ta", "Ta", "Ta", "Ta", "Ta", "Ta", "Ta", "Ta", "Ta", "Ta", "Ta"], "cell": [[9.9156, 0.0, 0.0], [0.0, 7.390652, 0.0], [-0.110173, -1.354953, 21.16825]], "positions": [[2.370135, 5.753913, 16.471843], [0.72074, 3.478674, 17.212798], [2.37126, 1.209429, 17.736666], [0.715904, -0.954951, 18.582752], [2.359925, 4.181469, 19.366314], [0.710827, 1.955454, 20.064063], [2.358311, -0.240536, 20.782769], [0.816187, 6.258217, 0.409093], [2.46532, 4.055875, 1.146033], [0.813035, 1.828637, 1.845526], [2.474311, 6.976187, 2.617759], [0.806414, 4.827347, 3.427754], [2.475871, 2.553498, 3.961607], [0.814093, 0.195105, 4.707578], [2.395265, 2.827301, 15.162278], [0.740818, 0.499974, 15.162009], [2.417847, 5.712816, 13.84264], [0.762124, 3.430564, 13.097805], [2.408652, 1.161452, 12.59362], [0.767477, 6.359936, 11.714867], [2.421626, 4.11507, 10.940069], [0.770404, 1.864752, 10.265257], [2.432109, -0.361022, 9.502948], [0.777858, 4.857565, 8.669333], [2.449118, 2.571604, 8.146706], [0.768231, 0.236353, 7.378582], [2.499307, 5.611074, 6.055783], [0.792772, 3.339859, 6.055036], [5.669814, 5.741686, 16.474057], [4.027082, 3.4691, 17.219008], [5.67897, 1.206032, 17.732905], [4.020628, -0.95286, 18.57846], [5.669729, 4.182009, 19.364426], [4.010808, 1.956349, 20.06592], [5.667492, -0.240067, 20.786054], [4.115741, 6.253308, 0.415921], [5.772372, 4.069246, 1.134542], [4.134309, 1.825533, 1.813942], [5.768119, 6.956272, 2.619251], [4.11046, 4.796385, 3.459105], [5.76232, 2.550227, 3.969778], [4.115866, 0.313379, 4.74088], [5.699335, 2.816324, 15.161786], [4.045186, 0.495869, 15.161883], [5.730975, 5.72314, 13.84465], [4.064985, 3.438714, 13.099399], [5.719275, 1.163901, 12.591014], [4.068728, 6.35511, 11.713965], [5.728078, 4.127538, 10.951403], [4.090326, 1.862058, 10.301952], [5.730515, -0.373186, 9.511471], [4.08187, 4.823976, 8.638007], [5.736553, 2.570233, 8.137604], [4.082545, 0.33319, 7.374617], [5.74983, 5.529699, 6.032016], [4.141776, 3.186636, 6.053876], [8.969298, 5.753451, 16.471258], [7.329784, 3.469172, 17.218718], [8.98595, 1.209329, 17.736406], [7.327236, -0.952928, 18.578294], [8.979638, 4.181283, 19.366601], [7.326506, 1.956305, 20.066111], [8.976736, -0.240895, 20.782547], [7.431971, 6.253224, 0.416033], [9.078867, 4.056026, 1.146169], [7.408154, 1.82533, 1.813173], [9.061379, 6.976997, 2.618095], [7.419128, 4.795427, 3.459499], [9.054119, 2.55292, 3.959068], [7.421689, 0.319016, 4.741306], [9.003981, 2.827731, 15.162131], [7.35284, 0.496826, 15.162198], [9.043243, 5.71271, 13.842228], [7.375405, 3.438302, 13.098844], [9.029262, 1.161412, 12.592896], [7.381553, 6.355377, 11.713541], [9.035088, 4.115657, 10.939788], [7.366584, 1.862909, 10.300291], [9.0295, -0.362042, 9.502978], [7.387438, 4.824548, 8.63768], [9.020463, 2.573211, 8.142066], [7.377668, 0.328318, 7.374742], [9.000254, 5.611387, 6.059618], [7.356022, 3.186819, 6.048751]]}}], "run_times": ["r²SCAN equation of state in the DFT code (1 atoms): 13 s on 16 vCPUs (Intel Xeon).", "vibrations with the learned potential PET-OMat (128 atoms): 99 s on 16 vCPUs (AMD EPYC).", "search for sites, and vibrations, with the learned potential PET-OMat, 4 runs (80 to 128 atoms): 103 to 183 s each on 16 vCPUs (AMD EPYC).", "r²SCAN relaxation, 14 runs (80 to 128 atoms): 41 to 1,184 s each on 16 vCPUs (AMD EPYC, Intel Xeon).", "search for the boundary's structure with the learned potential PET-OMat, 3 runs (80 to 108 atoms): 35 to 61 s each on 16 vCPUs (AMD EPYC)."]}